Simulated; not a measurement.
{"material": "Ga in Cu at 550 K", "family": "solutes at the grain boundaries of a chip's metals", "design": {"metal": "Cu", "solute": "Ga", "kelvin": 550}, "subject": "A solute's segregation to high-angle grain boundaries of a metal", "method": "The DFT code: r²SCAN with PAW at 420 eV and Gaussian smearing of 0.2 eV, extrapolated to none, with spin where the host is Ni, and a starting spin on solutes that may keep one. One solute lies in a cube of 108 atoms, or at one of three high-angle boundaries in a periodic bicrystal of 88 to 100. The learned potential PET-OMat (or PET-MAD, for O and F in Ni) picks up to four sites at each, and DFT relaxes them. The boundaries' widths, the harmonic vibrations and the thermal expansion come from such a potential. White and Coghlan's isotherm combines the sites. Each energy is corrected, from DFT's stress, for the strain that the cell would release if the grain could swell or the boundary widen. The boundary's stiffness is the potential's.", "check_against_measurements": {"summary": "Fourteen pairs, eleven in Cu or Ni and one each in Al, Pt and Nb, were compared with tracer diffusion, Auger spectra, microanalysis and boundary energies (among them Divinski and co-workers' on Ag, Bi, Ge and Ni in Cu), whose methods can differ by 0.3 eV, and by 0.9 for Fe in Cu. The change between two solutes, which was tested only in Cu and Ni, was 0.28 eV off, against 0.46 for predicting no change (in Cu alone, 0.27 against 0.34), with 17 of 18 large changes in the right direction, and our values were on average 0.2 eV too strong, and up to 0.5, or 0.7 for Co in Nb, a metal that isn't offered because one of our boundaries in it is unsound. The measured values were about 0.6 of ours, so the error grows with the strength, and none stronger than −1.1 eV was checked outside Fe. In Fe, which isn't offered, ten pairs did worse than predicting no change (0.55 against 0.35). Six more pairs, whose measurements are probably only bounds, came out 0.2 to 0.7 eV stronger than those, and nothing checks a solute in Ag, the deepest site or the added volume. The clean boundaries' energies, which the reports print, failed a check against hot metals (0.92 J/m² in Cu, against 0.63).", "properties": {"free energy of segregation to the boundaries": {"bar": "missed, with an error in a change of 0.28 eV on the fourteen pairs that we picked after seeing the measurements and before calculating, which is just at the bar and beats the 0.46 of predicting no change, and of 0.47 eV, with 12 of 18 large changes in the right direction, under the rules as first written, where predicting no change gives 0.39", "least_change_taken_as_resolved": "0.55 eV"}}, "failed": {"a clean boundary's energy": "an error in a change of 0.60 in the logarithm, against a bar of 0.30 and 0.50 for predicting no change"}}, "limits": "Three ordered boundaries stand for a polycrystal's. The sites fill independently, so solutes neither attract nor repel one another, beyond their own images 7 to 10 Å away. Whether the solute would dissolve or precipitate isn't tested. A site is set aside if the boundary rebuilds around it and stays so without the solute. In the small cell one grain can slide about 1 Å towards a solute. Such sites are kept, and their number is rough. A solute with no preference comes out near −0.05 eV, since the sites that are counted can make several monolayers. A solute with spin starts from one state in each cell, and no lower one is sought. In test cells of non-magnetic metals, of which only Cu's had a grain boundary, other starts lowered none by more than 0.13 eV, except Co in Au (0.7 eV).", "values": [{"property": "volume that one dissolved atom adds", "value": 2.931, "unit": "Å³"}, {"property": "free energy of segregation to the boundaries", "value": -0.226, "unit": "eV"}, {"property": "segregation energy at the deepest site that was calculated", "value": -0.296, "unit": "eV"}], "free_energy_of_segregation_eV_by_kelvin": {"400": -0.232, "500": -0.227, "600": -0.226, "700": -0.227, "800": -0.229, "900": -0.233}, "report": "Cu is fcc here, with a = 3.577 Å and a bulk modulus of 163 GPa.\nIn the grain, Ga (in place of one Cu, 12 neighbours at 2.55 Å and the next at 3.59) changes the volume by +2.93 Å³, or +26% of one Cu atom's. The learned potential PET-OMat relaxed that cell, and r²SCAN's forces on it were too small to ask for a further step.\nThe energy to move one Ga from the grain to each site, without vibrations, so that a negative one attracts it. The learned potential PET-OMat picked and first relaxed these sites, and r²SCAN in the DFT code relaxed them further wherever its forces asked for that. A site's number names a place in that clean boundary, and is the same for every solute in this metal. Its count can take in other sites that are nearly alike.\n  Σ5(210) tilt, clean 1.04 J/m² at 0 K:\n    -0.30 eV, counted as 14.0 sites/nm² (in place of one Cu, 0.0 Å from site 1, with like sites only 2.27 Å apart, 10 neighbours at 2.28–2.67 Å and the next at 3.48)\n    -0.28 eV, counted as 7.0 sites/nm² (in place of one Cu, 0.0 Å from site 3, 12 neighbours at 2.62–2.71 Å and the next at 3.56)\n    -0.19 eV, counted as 14.0 sites/nm² (in place of one Cu, 0.1 Å from site 2, 11 neighbours at 2.46–2.70 Å and the next at 3.31)\n    +0.03 eV, counted as 7.0 sites/nm² (interstitial, 11 neighbours at 2.29–3.04 Å and the next at 3.49)\n  Σ9(221) tilt, clean 0.86 J/m² at 0 K:\n    -0.12 eV, counted as 10.4 sites/nm² (in place of one Cu, 0.0 Å from site 2, with like sites only 2.53 Å apart, 10 neighbours at 2.39–2.55 Å and the next at 3.45)\n    -0.11 eV, counted as 10.4 sites/nm² (in place of one Cu, 0.0 Å from site 5, with like sites only 2.53 Å apart, 11 neighbours at 2.50–2.62 Å and the next at 3.07)\n    -0.07 eV, counted as 10.4 sites/nm² (in place of one Cu, 0.0 Å from site 4, with like sites only 2.53 Å apart, 11 neighbours at 2.38–2.96 Å and the next at 3.47)\n  Σ5(100) twist, clean 0.87 J/m² at 0 K:\n    -0.16 eV, counted as 6.3 sites/nm² (in place of one Cu, 0.0 Å from site 2, 12 neighbours at 2.63–2.64 Å and the next at 3.53)\n    -0.16 eV, counted as 25.0 sites/nm² (in place of one Cu, 0.0 Å from site 1, with like sites only 2.35 Å apart, 10 neighbours at 2.36–2.66 Å and the next at 3.22)\n    -0.07 eV, counted as 25.0 sites/nm² (in place of one Cu, 0.0 Å from site 3, with like sites only 2.49 Å apart, 12 neighbours at 2.48–2.65 Å and the next at 3.52)\nTo the three boundaries together, at 550 K and a quarter of a monolayer, the free energy of segregation is -0.23 eV. It would be -0.24 without the vibrations and thermal expansion, which are the learned potential's, on the structures that it relaxed.", "cells": [{"cell": "clean grain", "dft_version": "0.2.0", "k_mesh": [6, 6, 6], "energy_eV": -716173.368090774, "stress_GPa": [[-0.0239, 0.0, -0.0], [0.0, -0.0239, -0.0], [-0.0, -0.0, -0.0239]], "total_site_moment_bohr_magnetons": 0.0, "start_made_by": "the ideal lattice", "start_angstrom": {"symbols": ["Cu", "Cu", "Cu", "Cu", "Cu", "Cu", "Cu", "Cu", "Cu", "Cu", "Cu", "Cu", "Cu", "Cu", "Cu", "Cu", "Cu", "Cu", "Cu", "Cu", "Cu", "Cu", "Cu", "Cu", "Cu", "Cu", "Cu", "Cu", "Cu", "Cu", "Cu", "Cu", "Cu", "Cu", "Cu", "Cu", "Cu", "Cu", "Cu", "Cu", "Cu", "Cu", "Cu", "Cu", "Cu", "Cu", "Cu", "Cu", "Cu", "Cu", "Cu", "Cu", "Cu", "Cu", "Cu", "Cu", "Cu", "Cu", "Cu", "Cu", "Cu", "Cu", "Cu", "Cu", "Cu", "Cu", "Cu", "Cu", "Cu", "Cu", "Cu", "Cu", "Cu", "Cu", "Cu", "Cu", "Cu", "Cu", "Cu", "Cu", "Cu", "Cu", "Cu", "Cu", "Cu", "Cu", "Cu", "Cu", "Cu", "Cu", "Cu", "Cu", "Cu", "Cu", "Cu", "Cu", "Cu", "Cu", "Cu", "Cu", "Cu", "Cu", "Cu", "Cu", "Cu", "Cu", "Cu", "Cu"], "cell": [[10.7304, 0.0, 0.0], [0.0, 10.7304, 0.0], [0.0, 0.0, 10.7304]], "positions": [[0.0, 0.0, 0.0], [0.0, 1.7884, 1.7884], [1.7884, 0.0, 1.7884], [1.7884, 1.7884, 0.0], [0.0, 0.0, 3.5768], [0.0, 1.7884, 5.3652], [1.7884, 0.0, 5.3652], [1.7884, 1.7884, 3.5768], [0.0, 0.0, 7.1536], [0.0, 1.7884, 8.942], [1.7884, 0.0, 8.942], [1.7884, 1.7884, 7.1536], [0.0, 3.5768, 0.0], [0.0, 5.3652, 1.7884], [1.7884, 3.5768, 1.7884], [1.7884, 5.3652, 0.0], [0.0, 3.5768, 3.5768], [0.0, 5.3652, 5.3652], [1.7884, 3.5768, 5.3652], [1.7884, 5.3652, 3.5768], [0.0, 3.5768, 7.1536], [0.0, 5.3652, 8.942], [1.7884, 3.5768, 8.942], [1.7884, 5.3652, 7.1536], [0.0, 7.1536, 0.0], [0.0, 8.942, 1.7884], [1.7884, 7.1536, 1.7884], [1.7884, 8.942, 0.0], [0.0, 7.1536, 3.5768], [0.0, 8.942, 5.3652], [1.7884, 7.1536, 5.3652], [1.7884, 8.942, 3.5768], [0.0, 7.1536, 7.1536], [0.0, 8.942, 8.942], [1.7884, 7.1536, 8.942], [1.7884, 8.942, 7.1536], [3.5768, 0.0, 0.0], [3.5768, 1.7884, 1.7884], [5.3652, 0.0, 1.7884], [5.3652, 1.7884, 0.0], [3.5768, 0.0, 3.5768], [3.5768, 1.7884, 5.3652], [5.3652, 0.0, 5.3652], [5.3652, 1.7884, 3.5768], [3.5768, 0.0, 7.1536], [3.5768, 1.7884, 8.942], [5.3652, 0.0, 8.942], [5.3652, 1.7884, 7.1536], [3.5768, 3.5768, 0.0], [3.5768, 5.3652, 1.7884], [5.3652, 3.5768, 1.7884], [5.3652, 5.3652, 0.0], [3.5768, 3.5768, 3.5768], [3.5768, 5.3652, 5.3652], [5.3652, 3.5768, 5.3652], [5.3652, 5.3652, 3.5768], [3.5768, 3.5768, 7.1536], [3.5768, 5.3652, 8.942], [5.3652, 3.5768, 8.942], [5.3652, 5.3652, 7.1536], [3.5768, 7.1536, 0.0], [3.5768, 8.942, 1.7884], [5.3652, 7.1536, 1.7884], [5.3652, 8.942, 0.0], [3.5768, 7.1536, 3.5768], [3.5768, 8.942, 5.3652], [5.3652, 7.1536, 5.3652], [5.3652, 8.942, 3.5768], [3.5768, 7.1536, 7.1536], [3.5768, 8.942, 8.942], [5.3652, 7.1536, 8.942], [5.3652, 8.942, 7.1536], [7.1536, 0.0, 0.0], [7.1536, 1.7884, 1.7884], [8.942, 0.0, 1.7884], [8.942, 1.7884, 0.0], [7.1536, 0.0, 3.5768], [7.1536, 1.7884, 5.3652], [8.942, 0.0, 5.3652], [8.942, 1.7884, 3.5768], [7.1536, 0.0, 7.1536], [7.1536, 1.7884, 8.942], [8.942, 0.0, 8.942], [8.942, 1.7884, 7.1536], [7.1536, 3.5768, 0.0], [7.1536, 5.3652, 1.7884], [8.942, 3.5768, 1.7884], [8.942, 5.3652, 0.0], [7.1536, 3.5768, 3.5768], [7.1536, 5.3652, 5.3652], [8.942, 3.5768, 5.3652], [8.942, 5.3652, 3.5768], [7.1536, 3.5768, 7.1536], [7.1536, 5.3652, 8.942], [8.942, 3.5768, 8.942], [8.942, 5.3652, 7.1536], [7.1536, 7.1536, 0.0], [7.1536, 8.942, 1.7884], [8.942, 7.1536, 1.7884], [8.942, 8.942, 0.0], [7.1536, 7.1536, 3.5768], [7.1536, 8.942, 5.3652], [8.942, 7.1536, 5.3652], [8.942, 8.942, 3.5768], [7.1536, 7.1536, 7.1536], [7.1536, 8.942, 8.942], [8.942, 7.1536, 8.942], [8.942, 8.942, 7.1536]]}, "relaxed_by_dft_angstrom": {"symbols": ["Cu", "Cu", "Cu", "Cu", "Cu", "Cu", "Cu", "Cu", "Cu", "Cu", "Cu", "Cu", "Cu", "Cu", "Cu", "Cu", "Cu", "Cu", "Cu", "Cu", "Cu", "Cu", "Cu", "Cu", "Cu", "Cu", "Cu", "Cu", "Cu", "Cu", "Cu", "Cu", "Cu", "Cu", "Cu", "Cu", "Cu", "Cu", "Cu", "Cu", "Cu", "Cu", "Cu", "Cu", "Cu", "Cu", "Cu", "Cu", "Cu", "Cu", "Cu", "Cu", "Cu", "Cu", "Cu", "Cu", "Cu", "Cu", "Cu", "Cu", "Cu", "Cu", "Cu", "Cu", "Cu", "Cu", "Cu", "Cu", "Cu", "Cu", "Cu", "Cu", "Cu", "Cu", "Cu", "Cu", "Cu", "Cu", "Cu", "Cu", "Cu", "Cu", "Cu", "Cu", "Cu", "Cu", "Cu", "Cu", "Cu", "Cu", "Cu", "Cu", "Cu", "Cu", "Cu", "Cu", "Cu", "Cu", "Cu", "Cu", "Cu", "Cu", "Cu", "Cu", "Cu", "Cu", "Cu", "Cu"], "cell": [[10.7304, 0.0, 0.0], [0.0, 10.7304, 0.0], [0.0, 0.0, 10.7304]], "positions": [[-0.0, -0.0, -0.0], [-0.0, 1.7884, 1.7884], [1.7884, -0.0, 1.7884], [1.7884, 1.7884, -0.0], [-0.0, -0.0, 3.5768], [-0.0, 1.7884, 5.3652], [1.7884, -0.0, 5.3652], [1.7884, 1.7884, 3.5768], [-0.0, -0.0, 7.1536], [-0.0, 1.7884, 8.942], [1.7884, -0.0, 8.942], [1.7884, 1.7884, 7.1536], [-0.0, 3.5768, -0.0], [-0.0, 5.3652, 1.7884], [1.7884, 3.5768, 1.7884], [1.7884, 5.3652, -0.0], [-0.0, 3.5768, 3.5768], [-0.0, 5.3652, 5.3652], [1.7884, 3.5768, 5.3652], [1.7884, 5.3652, 3.5768], [-0.0, 3.5768, 7.1536], [-0.0, 5.3652, 8.942], [1.7884, 3.5768, 8.942], [1.7884, 5.3652, 7.1536], [-0.0, 7.1536, -0.0], [-0.0, 8.942, 1.7884], [1.7884, 7.1536, 1.7884], [1.7884, 8.942, -0.0], [-0.0, 7.1536, 3.5768], [-0.0, 8.942, 5.3652], [1.7884, 7.1536, 5.3652], [1.7884, 8.942, 3.5768], [-0.0, 7.1536, 7.1536], [-0.0, 8.942, 8.942], [1.7884, 7.1536, 8.942], [1.7884, 8.942, 7.1536], [3.5768, -0.0, -0.0], [3.5768, 1.7884, 1.7884], [5.3652, -0.0, 1.7884], [5.3652, 1.7884, -0.0], [3.5768, -0.0, 3.5768], [3.5768, 1.7884, 5.3652], [5.3652, -0.0, 5.3652], [5.3652, 1.7884, 3.5768], [3.5768, -0.0, 7.1536], [3.5768, 1.7884, 8.942], [5.3652, -0.0, 8.942], [5.3652, 1.7884, 7.1536], [3.5768, 3.5768, -0.0], [3.5768, 5.3652, 1.7884], [5.3652, 3.5768, 1.7884], [5.3652, 5.3652, -0.0], [3.5768, 3.5768, 3.5768], [3.5768, 5.3652, 5.3652], [5.3652, 3.5768, 5.3652], [5.3652, 5.3652, 3.5768], [3.5768, 3.5768, 7.1536], [3.5768, 5.3652, 8.942], [5.3652, 3.5768, 8.942], [5.3652, 5.3652, 7.1536], [3.5768, 7.1536, -0.0], [3.5768, 8.942, 1.7884], [5.3652, 7.1536, 1.7884], [5.3652, 8.942, -0.0], [3.5768, 7.1536, 3.5768], [3.5768, 8.942, 5.3652], [5.3652, 7.1536, 5.3652], [5.3652, 8.942, 3.5768], [3.5768, 7.1536, 7.1536], [3.5768, 8.942, 8.942], [5.3652, 7.1536, 8.942], [5.3652, 8.942, 7.1536], [7.1536, -0.0, -0.0], [7.1536, 1.7884, 1.7884], [8.942, -0.0, 1.7884], [8.942, 1.7884, -0.0], [7.1536, -0.0, 3.5768], [7.1536, 1.7884, 5.3652], [8.942, -0.0, 5.3652], [8.942, 1.7884, 3.5768], [7.1536, -0.0, 7.1536], [7.1536, 1.7884, 8.942], [8.942, -0.0, 8.942], [8.942, 1.7884, 7.1536], [7.1536, 3.5768, -0.0], [7.1536, 5.3652, 1.7884], [8.942, 3.5768, 1.7884], [8.942, 5.3652, -0.0], [7.1536, 3.5768, 3.5768], [7.1536, 5.3652, 5.3652], [8.942, 3.5768, 5.3652], [8.942, 5.3652, 3.5768], [7.1536, 3.5768, 7.1536], [7.1536, 5.3652, 8.942], [8.942, 3.5768, 8.942], [8.942, 5.3652, 7.1536], [7.1536, 7.1536, -0.0], [7.1536, 8.942, 1.7884], [8.942, 7.1536, 1.7884], [8.942, 8.942, -0.0], [7.1536, 7.1536, 3.5768], [7.1536, 8.942, 5.3652], [8.942, 7.1536, 5.3652], [8.942, 8.942, 3.5768], [7.1536, 7.1536, 7.1536], [7.1536, 8.942, 8.942], [8.942, 7.1536, 8.942], [8.942, 8.942, 7.1536]]}}, {"cell": "grain with one Ga", "site": "in place of one Cu, 12 neighbours at 2.55 Å and the next at 3.59", "energy_from_the_grain_eV": 0.0, "k_mesh": [6, 6, 6], "energy_eV": -713332.7902101586, "stress_GPa": [[-0.411, 0.0, -0.0], [0.0, -0.411, -0.0], [-0.0, -0.0, -0.411]], "total_site_moment_bohr_magnetons": 0.0, "start_made_by": "relaxation in the learned potential PET-OMat", "start_angstrom": {"symbols": ["Ga", "Cu", "Cu", "Cu", "Cu", "Cu", "Cu", "Cu", "Cu", "Cu", "Cu", "Cu", "Cu", "Cu", "Cu", "Cu", "Cu", "Cu", "Cu", "Cu", "Cu", "Cu", "Cu", "Cu", "Cu", "Cu", "Cu", "Cu", "Cu", "Cu", "Cu", "Cu", "Cu", "Cu", "Cu", "Cu", "Cu", "Cu", "Cu", "Cu", "Cu", "Cu", "Cu", "Cu", "Cu", "Cu", "Cu", "Cu", "Cu", "Cu", "Cu", "Cu", "Cu", "Cu", "Cu", "Cu", "Cu", "Cu", "Cu", "Cu", "Cu", "Cu", "Cu", "Cu", "Cu", "Cu", "Cu", "Cu", "Cu", "Cu", "Cu", "Cu", "Cu", "Cu", "Cu", "Cu", "Cu", "Cu", "Cu", "Cu", "Cu", "Cu", "Cu", "Cu", "Cu", "Cu", "Cu", "Cu", "Cu", "Cu", "Cu", "Cu", "Cu", "Cu", "Cu", "Cu", "Cu", "Cu", "Cu", "Cu", "Cu", "Cu", "Cu", "Cu", "Cu", "Cu", "Cu", "Cu"], "cell": [[10.7304, 0.0, 0.0], [0.0, 10.7304, 0.0], [0.0, 0.0, 10.7304]], "positions": [[0.001142, 0.002503, 0.005775], [0.001142, 1.805356, 1.808628], [1.803994, 0.002503, 1.808628], [1.803994, 1.805356, 0.005775], [0.001142, 0.002503, 3.594808], [0.001142, 1.794502, 5.370975], [1.793141, 0.002503, 5.370975], [1.792906, 1.794268, 3.587036], [0.001142, 0.002503, 7.147142], [0.001142, 1.805356, 8.933322], [1.803994, 0.002503, 8.933322], [1.792906, 1.794268, 7.154915], [0.001142, 3.591536, 0.005775], [0.001142, 5.367703, 1.797774], [1.792906, 3.583764, 1.79754], [1.793141, 5.367703, 0.005775], [0.001142, 3.583201, 3.586473], [0.001142, 5.367703, 5.370975], [1.791315, 3.581496, 5.370975], [1.791315, 5.367703, 3.584768], [0.001142, 3.583201, 7.155477], [0.001142, 5.367703, 8.944176], [1.792906, 3.583764, 8.94441], [1.791315, 5.367703, 7.157182], [0.001142, 7.14387, 0.005775], [0.001142, 8.93005, 1.808628], [1.792906, 7.151643, 1.79754], [1.803994, 8.93005, 0.005775], [0.001142, 7.152206, 3.586473], [0.001142, 8.940904, 5.370975], [1.791315, 7.15391, 5.370975], [1.792906, 8.941138, 3.587036], [0.001142, 7.152206, 7.155477], [0.001142, 8.93005, 8.933322], [1.792906, 7.151643, 8.94441], [1.792906, 8.941138, 7.154915], [3.590175, 0.002503, 0.005775], [3.582402, 1.794268, 1.79754], [5.366342, 0.002503, 1.797774], [5.366342, 1.794502, 0.005775], [3.581839, 0.002503, 3.586473], [3.580135, 1.792677, 5.370975], [5.366342, 0.002503, 5.370975], [5.366342, 1.792677, 3.584768], [3.581839, 0.002503, 7.155477], [3.582402, 1.794268, 8.94441], [5.366342, 0.002503, 8.944176], [5.366342, 1.792677, 7.157182], [3.581839, 3.583201, 0.005775], [3.580135, 5.367703, 1.795949], [5.366342, 3.581496, 1.795949], [5.366342, 5.367703, 0.005775], [3.58004, 3.581401, 3.584673], [3.579337, 5.367703, 5.370975], [5.366342, 3.580698, 5.370975], [5.366342, 5.367703, 3.58397], [3.58004, 3.581401, 7.157277], [3.580135, 5.367703, 8.946002], [5.366342, 3.581496, 8.946002], [5.366342, 5.367703, 7.15798], [3.581839, 7.152206, 0.005775], [3.582402, 8.941138, 1.79754], [5.366342, 7.15391, 1.795949], [5.366342, 8.940904, 0.005775], [3.58004, 7.154005, 3.584673], [3.580135, 8.94273, 5.370975], [5.366342, 7.154708, 5.370975], [5.366342, 8.94273, 3.584768], [3.58004, 7.154005, 7.157277], [3.582402, 8.941138, 8.94441], [5.366342, 7.15391, 8.946002], [5.366342, 8.94273, 7.157182], [7.142508, 0.002503, 0.005775], [7.150281, 1.794268, 1.79754], [8.928689, 0.002503, 1.808628], [8.928689, 1.805356, 0.005775], [7.150844, 0.002503, 3.586473], [7.152549, 1.792677, 5.370975], [8.939542, 0.002503, 5.370975], [8.939777, 1.794268, 3.587036], [7.150844, 0.002503, 7.155477], [7.150281, 1.794268, 8.94441], [8.928689, 0.002503, 8.933322], [8.939777, 1.794268, 7.154915], [7.150844, 3.583201, 0.005775], [7.152549, 5.367703, 1.795949], [8.939777, 3.583764, 1.79754], [8.939542, 5.367703, 0.005775], [7.152643, 3.581401, 3.584673], [7.153346, 5.367703, 5.370975], [8.941368, 3.581496, 5.370975], [8.941368, 5.367703, 3.584768], [7.152643, 3.581401, 7.157277], [7.152549, 5.367703, 8.946002], [8.939777, 3.583764, 8.94441], [8.941368, 5.367703, 7.157182], [7.150844, 7.152206, 0.005775], [7.150281, 8.941138, 1.79754], [8.939777, 7.151643, 1.79754], [8.928689, 8.93005, 0.005775], [7.152643, 7.154005, 3.584673], [7.152549, 8.94273, 5.370975], [8.941368, 7.15391, 5.370975], [8.939777, 8.941138, 3.587036], [7.152643, 7.154005, 7.157277], [7.150281, 8.941138, 8.94441], [8.939777, 7.151643, 8.94441], [8.939777, 8.941138, 7.154915]]}, "relaxed_by_dft_angstrom": {"symbols": ["Ga", "Cu", "Cu", "Cu", "Cu", "Cu", "Cu", "Cu", "Cu", "Cu", "Cu", "Cu", "Cu", "Cu", "Cu", "Cu", "Cu", "Cu", "Cu", "Cu", "Cu", "Cu", "Cu", "Cu", "Cu", "Cu", "Cu", "Cu", "Cu", "Cu", "Cu", "Cu", "Cu", "Cu", "Cu", "Cu", "Cu", "Cu", "Cu", "Cu", "Cu", "Cu", "Cu", "Cu", "Cu", "Cu", "Cu", "Cu", "Cu", "Cu", "Cu", "Cu", "Cu", "Cu", "Cu", "Cu", "Cu", "Cu", "Cu", "Cu", "Cu", "Cu", "Cu", "Cu", "Cu", "Cu", "Cu", "Cu", "Cu", "Cu", "Cu", "Cu", "Cu", "Cu", "Cu", "Cu", "Cu", "Cu", "Cu", "Cu", "Cu", "Cu", "Cu", "Cu", "Cu", "Cu", "Cu", "Cu", "Cu", "Cu", "Cu", "Cu", "Cu", "Cu", "Cu", "Cu", "Cu", "Cu", "Cu", "Cu", "Cu", "Cu", "Cu", "Cu", "Cu", "Cu", "Cu", "Cu"], "cell": [[10.7304, 0.0, 0.0], [0.0, 10.7304, 0.0], [0.0, 0.0, 10.7304]], "positions": [[0.001142, 0.002503, 0.005775], [0.001142, 1.805356, 1.808628], [1.803995, 0.002503, 1.808628], [1.803995, 1.805356, 0.005775], [0.001142, 0.002503, 3.594808], [0.001142, 1.794502, 5.370975], [1.793141, 0.002503, 5.370975], [1.792907, 1.794268, 3.587036], [0.001142, 0.002503, 7.147142], [0.001142, 1.805356, 8.933322], [1.803995, 0.002503, 8.933322], [1.792907, 1.794268, 7.154915], [0.001142, 3.591536, 0.005775], [0.001142, 5.367703, 1.797774], [1.792907, 3.583764, 1.79754], [1.793141, 5.367703, 0.005775], [0.001142, 3.583201, 3.586473], [0.001142, 5.367703, 5.370975], [1.791315, 3.581496, 5.370975], [1.791315, 5.367703, 3.584768], [0.001142, 3.583201, 7.155477], [0.001142, 5.367703, 8.944176], [1.792907, 3.583764, 8.94441], [1.791315, 5.367703, 7.157182], [0.001142, 7.14387, 0.005775], [0.001142, 8.93005, 1.808628], [1.792907, 7.151643, 1.79754], [1.803995, 8.93005, 0.005775], [0.001142, 7.152205, 3.586473], [0.001142, 8.940904, 5.370975], [1.791315, 7.15391, 5.370975], [1.792907, 8.941138, 3.587036], [0.001142, 7.152205, 7.155477], [0.001142, 8.93005, 8.933322], [1.792907, 7.151643, 8.94441], [1.792907, 8.941138, 7.154915], [3.590175, 0.002503, 0.005775], [3.582402, 1.794268, 1.79754], [5.366342, 0.002503, 1.797774], [5.366342, 1.794502, 0.005775], [3.581839, 0.002503, 3.586473], [3.580135, 1.792677, 5.370975], [5.366342, 0.002503, 5.370975], [5.366342, 1.792677, 3.584768], [3.581839, 0.002503, 7.155477], [3.582402, 1.794268, 8.94441], [5.366342, 0.002503, 8.944176], [5.366342, 1.792677, 7.157182], [3.581839, 3.583201, 0.005775], [3.580135, 5.367703, 1.795949], [5.366342, 3.581496, 1.795949], [5.366342, 5.367703, 0.005775], [3.58004, 3.581401, 3.584673], [3.579337, 5.367703, 5.370975], [5.366342, 3.580698, 5.370975], [5.366342, 5.367703, 3.58397], [3.58004, 3.581401, 7.157277], [3.580135, 5.367703, 8.946002], [5.366342, 3.581496, 8.946002], [5.366342, 5.367703, 7.15798], [3.581839, 7.152205, 0.005775], [3.582402, 8.941138, 1.79754], [5.366342, 7.15391, 1.795949], [5.366342, 8.940904, 0.005775], [3.58004, 7.154005, 3.584673], [3.580135, 8.94273, 5.370975], [5.366342, 7.154708, 5.370975], [5.366342, 8.94273, 3.584768], [3.58004, 7.154005, 7.157277], [3.582402, 8.941138, 8.94441], [5.366342, 7.15391, 8.946002], [5.366342, 8.94273, 7.157182], [7.142509, 0.002503, 0.005775], [7.150281, 1.794268, 1.79754], [8.928689, 0.002503, 1.808628], [8.928689, 1.805356, 0.005775], [7.150844, 0.002503, 3.586473], [7.152549, 1.792677, 5.370975], [8.939543, 0.002503, 5.370975], [8.939777, 1.794268, 3.587036], [7.150844, 0.002503, 7.155477], [7.150281, 1.794268, 8.94441], [8.928689, 0.002503, 8.933322], [8.939777, 1.794268, 7.154915], [7.150844, 3.583201, 0.005775], [7.152549, 5.367703, 1.795949], [8.939777, 3.583764, 1.79754], [8.939543, 5.367703, 0.005775], [7.152644, 3.581401, 3.584673], [7.153347, 5.367703, 5.370975], [8.941368, 3.581496, 5.370975], [8.941368, 5.367703, 3.584768], [7.152644, 3.581401, 7.157277], [7.152549, 5.367703, 8.946002], [8.939777, 3.583764, 8.94441], [8.941368, 5.367703, 7.157182], [7.150844, 7.152205, 0.005775], [7.150281, 8.941138, 1.79754], [8.939777, 7.151643, 1.79754], [8.928689, 8.93005, 0.005775], [7.152644, 7.154005, 3.584673], [7.152549, 8.94273, 5.370975], [8.941368, 7.15391, 5.370975], [8.939777, 8.941138, 3.587036], [7.152644, 7.154005, 7.157277], [7.150281, 8.941138, 8.94441], [8.939777, 7.151643, 8.94441], [8.939777, 8.941138, 7.154915]]}}, {"cell": "clean Σ5(210) tilt boundary", "dft_version": "0.2.0", "k_mesh": [5, 4, 2], "energy_eV": -583541.2245810655, "stress_GPa": [[1.6863, 0.0022, -0.0422], [0.0022, 2.2322, -0.0148], [-0.0422, -0.0148, 0.4077]], "total_site_moment_bohr_magnetons": 0.0, "start_made_by": "relaxation in the learned potential PET-OMat", "start_angstrom": {"symbols": ["Cu", "Cu", "Cu", "Cu", "Cu", "Cu", "Cu", "Cu", "Cu", "Cu", "Cu", "Cu", "Cu", "Cu", "Cu", "Cu", "Cu", "Cu", "Cu", "Cu", "Cu", "Cu", "Cu", "Cu", "Cu", "Cu", "Cu", "Cu", "Cu", "Cu", "Cu", "Cu", "Cu", "Cu", "Cu", "Cu", "Cu", "Cu", "Cu", "Cu", "Cu", "Cu", "Cu", "Cu", "Cu", "Cu", "Cu", "Cu", "Cu", "Cu", "Cu", "Cu", "Cu", "Cu", "Cu", "Cu", "Cu", "Cu", "Cu", "Cu", "Cu", "Cu", "Cu", "Cu", "Cu", "Cu", "Cu", "Cu", "Cu", "Cu", "Cu", "Cu", "Cu", "Cu", "Cu", "Cu", "Cu", "Cu", "Cu", "Cu", "Cu", "Cu", "Cu", "Cu", "Cu", "Cu", "Cu", "Cu"], "cell": [[7.1536, 0.0, 0.0], [0.0, 7.997968, -0.0], [1.758593, 0.866447, 18.300013]], "positions": [[3.562939, 0.94351, 14.136372], [5.345896, 2.512504, 15.267033], [3.558247, 4.099285, 15.811182], [3.557075, 1.659672, 16.693875], [5.344671, 3.305756, 17.542357], [7.162472, 0.019972, 0.011272], [1.796867, 1.599619, 0.7802], [3.584463, 3.245703, 1.628682], [3.583291, 0.806091, 2.511375], [1.795642, 2.392871, 3.055524], [1.790199, 7.960849, 4.186185], [5.35631, 2.478692, 12.999108], [3.5673, 4.066663, 12.468196], [3.568505, 1.630725, 11.571535], [5.35801, 3.269943, 10.727348], [1.781552, 0.850951, 9.980081], [3.570769, 2.452688, 9.161279], [5.359986, 4.054424, 8.342476], [1.783528, 1.635432, 7.595209], [3.573033, 3.27465, 6.751022], [3.574239, 0.838712, 5.854361], [1.785228, 2.426683, 5.32345], [5.351339, 4.942494, 14.136372], [7.134296, 6.511488, 15.267033], [5.346647, 8.098268, 15.811182], [5.345475, 5.658656, 16.693875], [7.133071, 7.30474, 17.542357], [1.797272, 4.018956, 0.011272], [3.585267, 5.598603, 0.7802], [5.372863, 7.244687, 1.628682], [5.371691, 4.805074, 2.511375], [3.584042, 6.391855, 3.055524], [3.578599, 3.961865, 4.186185], [7.14471, 6.477676, 12.999108], [5.3557, 8.065647, 12.468196], [5.356905, 5.629709, 11.571535], [7.14641, 7.268927, 10.727348], [3.569952, 4.849935, 9.980081], [5.359169, 6.451671, 9.161279], [7.148386, 8.053408, 8.342476], [3.571928, 5.634416, 7.595209], [5.361433, 7.273634, 6.751022], [5.362639, 4.837696, 5.854361], [3.573628, 6.425667, 5.32345], [7.139739, 0.94351, 14.136372], [1.769096, 2.512504, 15.267033], [7.135047, 4.099285, 15.811182], [7.133875, 1.659672, 16.693875], [1.767871, 3.305756, 17.542357], [3.585672, 0.019972, 0.011272], [5.373667, 1.599619, 0.7802], [7.161263, 3.245703, 1.628682], [7.160091, 0.806091, 2.511375], [5.372442, 2.392871, 3.055524], [5.366999, 7.960849, 4.186185], [1.77951, 2.478692, 12.999108], [7.1441, 4.066663, 12.468196], [7.145305, 1.630725, 11.571535], [1.78121, 3.269943, 10.727348], [5.358352, 0.850951, 9.980081], [7.147569, 2.452688, 9.161279], [1.783186, 4.054424, 8.342476], [5.360328, 1.635432, 7.595209], [7.149833, 3.27465, 6.751022], [7.151039, 0.838712, 5.854361], [5.362028, 2.426683, 5.32345], [1.774539, 4.942494, 14.136372], [3.557496, 6.511488, 15.267033], [1.769847, 8.098268, 15.811182], [1.768675, 5.658656, 16.693875], [3.556271, 7.30474, 17.542357], [5.374072, 4.018956, 0.011272], [7.162067, 5.598603, 0.7802], [1.796063, 7.244687, 1.628682], [1.794891, 4.805074, 2.511375], [7.160842, 6.391855, 3.055524], [7.155399, 3.961865, 4.186185], [3.56791, 6.477676, 12.999108], [1.7789, 8.065647, 12.468196], [1.780105, 5.629709, 11.571535], [3.56961, 7.268927, 10.727348], [7.146752, 4.849935, 9.980081], [1.782369, 6.451671, 9.161279], [3.571586, 8.053408, 8.342476], [7.148728, 5.634416, 7.595209], [1.784633, 7.273634, 6.751022], [1.785839, 4.837696, 5.854361], [7.150428, 6.425667, 5.32345]]}, "relaxed_by_dft_angstrom": {"symbols": ["Cu", "Cu", "Cu", "Cu", "Cu", "Cu", "Cu", "Cu", "Cu", "Cu", "Cu", "Cu", "Cu", "Cu", "Cu", "Cu", "Cu", "Cu", "Cu", "Cu", "Cu", "Cu", "Cu", "Cu", "Cu", "Cu", "Cu", "Cu", "Cu", "Cu", "Cu", "Cu", "Cu", "Cu", "Cu", "Cu", "Cu", "Cu", "Cu", "Cu", "Cu", "Cu", "Cu", "Cu", "Cu", "Cu", "Cu", "Cu", "Cu", "Cu", "Cu", "Cu", "Cu", "Cu", "Cu", "Cu", "Cu", "Cu", "Cu", "Cu", "Cu", "Cu", "Cu", "Cu", "Cu", "Cu", "Cu", "Cu", "Cu", "Cu", "Cu", "Cu", "Cu", "Cu", "Cu", "Cu", "Cu", "Cu", "Cu", "Cu", "Cu", "Cu", "Cu", "Cu", "Cu", "Cu", "Cu", "Cu"], "cell": [[7.1536, 0.0, 0.0], [0.0, 7.997968, 0.0], [1.758593, 0.866447, 18.300013]], "positions": [[3.562939, 0.94351, 14.136372], [5.345896, 2.512504, 15.267033], [3.558247, 4.099284, 15.811182], [3.557075, 1.659672, 16.693875], [5.344671, 3.305756, 17.542357], [7.162473, 0.019972, 0.011272], [1.796867, 1.599619, 0.7802], [3.584463, 3.245703, 1.628682], [3.583291, 0.806091, 2.511375], [1.795642, 2.392871, 3.055524], [1.790199, 7.960849, 4.186185], [5.35631, 2.478692, 12.999108], [3.5673, 4.066663, 12.468196], [3.568505, 1.630725, 11.571535], [5.35801, 3.269943, 10.727348], [1.781552, 0.850951, 9.980081], [3.570769, 2.452687, 9.161279], [5.359986, 4.054424, 8.342476], [1.783528, 1.635432, 7.595209], [3.573033, 3.27465, 6.751022], [3.574239, 0.838712, 5.854361], [1.785228, 2.426683, 5.32345], [5.351339, 4.942494, 14.136372], [7.134296, 6.511488, 15.267033], [5.346647, 8.098268, 15.811182], [5.345475, 5.658656, 16.693875], [7.133071, 7.30474, 17.542357], [1.797273, 4.018956, 0.011272], [3.585267, 5.598603, 0.7802], [5.372863, 7.244687, 1.628682], [5.371691, 4.805075, 2.511375], [3.584042, 6.391855, 3.055524], [3.578599, 3.961865, 4.186185], [7.14471, 6.477676, 12.999108], [5.3557, 8.065647, 12.468196], [5.356905, 5.629709, 11.571535], [7.14641, 7.268927, 10.727348], [3.569952, 4.849935, 9.980081], [5.359169, 6.451672, 9.161279], [7.148386, 8.053408, 8.342476], [3.571928, 5.634416, 7.595209], [5.361433, 7.273634, 6.751022], [5.362639, 4.837696, 5.854361], [3.573628, 6.425667, 5.32345], [7.139739, 0.94351, 14.136372], [1.769096, 2.512504, 15.267033], [7.135047, 4.099284, 15.811182], [7.133875, 1.659672, 16.693875], [1.767871, 3.305756, 17.542357], [3.585673, 0.019972, 0.011272], [5.373667, 1.599619, 0.7802], [7.161263, 3.245703, 1.628682], [7.160091, 0.806091, 2.511375], [5.372442, 2.392871, 3.055524], [5.366999, 7.960849, 4.186185], [1.77951, 2.478692, 12.999108], [7.1441, 4.066663, 12.468196], [7.145305, 1.630725, 11.571535], [1.78121, 3.269943, 10.727348], [5.358352, 0.850951, 9.980081], [7.147569, 2.452687, 9.161279], [1.783186, 4.054424, 8.342476], [5.360328, 1.635432, 7.595209], [7.149833, 3.27465, 6.751022], [7.151039, 0.838712, 5.854361], [5.362028, 2.426683, 5.32345], [1.774539, 4.942494, 14.136372], [3.557496, 6.511488, 15.267033], [1.769847, 8.098268, 15.811182], [1.768675, 5.658656, 16.693875], [3.556271, 7.30474, 17.542357], [5.374073, 4.018956, 0.011272], [7.162067, 5.598603, 0.7802], [1.796063, 7.244687, 1.628682], [1.794891, 4.805075, 2.511375], [7.160842, 6.391855, 3.055524], [7.155399, 3.961865, 4.186185], [3.56791, 6.477676, 12.999108], [1.7789, 8.065647, 12.468196], [1.780105, 5.629709, 11.571535], [3.56961, 7.268927, 10.727348], [7.146752, 4.849935, 9.980081], [1.782369, 6.451672, 9.161279], [3.571586, 8.053408, 8.342476], [7.148728, 5.634416, 7.595209], [1.784633, 7.273634, 6.751022], [1.785839, 4.837696, 5.854361], [7.150428, 6.425667, 5.32345]]}}, {"cell": "Σ5(210) tilt boundary with one Ga", "site": "in place of one Cu, 0.0 Å from site 1, with like sites only 2.27 Å apart, 10 neighbours at 2.28–2.67 Å and the next at 3.48", "energy_from_the_grain_eV": -0.296, "k_mesh": [5, 4, 2], "energy_eV": -580700.9390370765, "stress_GPa": [[1.4414, 0.0052, -0.0733], [0.0052, 1.7608, -0.0014], [-0.0733, -0.0014, -0.2478]], "total_site_moment_bohr_magnetons": 0.0, "start_made_by": "relaxation in the learned potential PET-OMat", "start_angstrom": {"symbols": ["Cu", "Cu", "Cu", "Cu", "Cu", "Cu", "Cu", "Cu", "Cu", "Cu", "Cu", "Cu", "Cu", "Cu", "Cu", "Cu", "Cu", "Cu", "Cu", "Cu", "Cu", "Cu", "Cu", "Ga", "Cu", "Cu", "Cu", "Cu", "Cu", "Cu", "Cu", "Cu", "Cu", "Cu", "Cu", "Cu", "Cu", "Cu", "Cu", "Cu", "Cu", "Cu", "Cu", "Cu", "Cu", "Cu", "Cu", "Cu", "Cu", "Cu", "Cu", "Cu", "Cu", "Cu", "Cu", "Cu", "Cu", "Cu", "Cu", "Cu", "Cu", "Cu", "Cu", "Cu", "Cu", "Cu", "Cu", "Cu", "Cu", "Cu", "Cu", "Cu", "Cu", "Cu", "Cu", "Cu", "Cu", "Cu", "Cu", "Cu", "Cu", "Cu", "Cu", "Cu", "Cu", "Cu", "Cu", "Cu"], "cell": [[7.1536, 0.0, 0.0], [0.0, 7.997968, 0.0], [1.758593, 0.866447, 18.300013]], "positions": [[3.563594, 0.947666, 14.139236], [5.337959, 2.517387, 15.272578], [3.558455, 4.101489, 15.829032], [3.557006, 1.670773, 16.716968], [5.343224, 3.305505, 17.556795], [7.16428, 0.022237, 0.032855], [1.796592, 1.598907, 0.798284], [3.584485, 3.24548, 1.644549], [3.582477, 0.807779, 2.528424], [1.795616, 2.394952, 3.06809], [1.790636, 7.963631, 4.196135], [5.353929, 2.479863, 13.001221], [3.566928, 4.065626, 12.452488], [3.568074, 1.632709, 11.568512], [5.357348, 3.269526, 10.726244], [1.781885, 0.853791, 9.97753], [3.570572, 2.456106, 9.161517], [5.360908, 4.058744, 8.343058], [1.783561, 1.641149, 7.598575], [3.573093, 3.281585, 6.756036], [3.574378, 0.847203, 5.855856], [1.785873, 2.435404, 5.332595], [5.331023, 4.918846, 14.125645], [7.13364, 6.519653, 15.256331], [5.326019, 8.118183, 15.836729], [5.334944, 5.654778, 16.714596], [7.133567, 7.311687, 17.562061], [1.797351, 4.016207, 0.035562], [3.584132, 5.598845, 0.796775], [5.372972, 7.245763, 1.645216], [5.371554, 4.805943, 2.527943], [3.584315, 6.393196, 3.067122], [3.578885, 3.964789, 4.196077], [7.144236, 6.47367, 12.974032], [5.350393, 8.069324, 12.45848], [5.351693, 5.630397, 11.559355], [7.146171, 7.273426, 10.716462], [3.569743, 4.850721, 9.971872], [5.357886, 6.456505, 9.158063], [7.148281, 8.060169, 8.33877], [3.57186, 5.639495, 7.596128], [5.361311, 7.281068, 6.753717], [5.363161, 4.84624, 5.856773], [3.573617, 6.433918, 5.331298], [7.14019, 0.962291, 14.134333], [1.77758, 2.517346, 15.272665], [7.135086, 4.082313, 15.821774], [7.134093, 1.671913, 16.710214], [1.769346, 3.305504, 17.556868], [3.58406, 0.02224, 0.033152], [5.37375, 1.597247, 0.795944], [7.160883, 3.245125, 1.644659], [7.160434, 0.807783, 2.529412], [5.372098, 2.393027, 3.066969], [5.366839, 7.963269, 4.195641], [1.781301, 2.479421, 13.001374], [7.144541, 4.060749, 12.454171], [7.145201, 1.629914, 11.570658], [1.781058, 3.269491, 10.725819], [5.357752, 0.853904, 9.977458], [7.147258, 2.456068, 9.162931], [1.781846, 4.059222, 8.342782], [5.360102, 1.641007, 7.597892], [7.149626, 3.281191, 6.755405], [7.151114, 0.847838, 5.854212], [5.361819, 2.435821, 5.33172], [1.795749, 4.919622, 14.125021], [3.557497, 6.512889, 15.269826], [1.790114, 8.117337, 15.835831], [1.779472, 5.654575, 16.714208], [3.556204, 7.305767, 17.557952], [5.374197, 4.01369, 0.034786], [7.162985, 5.598559, 0.79685], [1.79569, 7.245489, 1.645827], [1.794757, 4.807163, 2.528674], [7.159976, 6.392934, 3.067544], [7.155422, 3.964392, 4.19607], [3.567792, 6.477951, 12.996893], [1.783806, 8.068953, 12.459163], [1.784812, 5.630236, 11.559543], [3.569262, 7.271547, 10.7238], [7.146431, 4.852896, 9.978191], [1.783169, 6.456499, 9.15794], [3.571581, 8.058824, 8.341168], [7.148415, 5.640139, 7.598326], [1.784673, 7.2814, 6.75355], [1.785626, 4.845834, 5.856995], [7.150961, 6.433955, 5.331928]]}, "relaxed_by_dft_angstrom": {"symbols": ["Cu", "Cu", "Cu", "Cu", "Cu", "Cu", "Cu", "Cu", "Cu", "Cu", "Cu", "Cu", "Cu", "Cu", "Cu", "Cu", "Cu", "Cu", "Cu", "Cu", "Cu", "Cu", "Cu", "Ga", "Cu", "Cu", "Cu", "Cu", "Cu", "Cu", "Cu", "Cu", "Cu", "Cu", "Cu", "Cu", "Cu", "Cu", "Cu", "Cu", "Cu", "Cu", "Cu", "Cu", "Cu", "Cu", "Cu", "Cu", "Cu", "Cu", "Cu", "Cu", "Cu", "Cu", "Cu", "Cu", "Cu", "Cu", "Cu", "Cu", "Cu", "Cu", "Cu", "Cu", "Cu", "Cu", "Cu", "Cu", "Cu", "Cu", "Cu", "Cu", "Cu", "Cu", "Cu", "Cu", "Cu", "Cu", "Cu", "Cu", "Cu", "Cu", "Cu", "Cu", "Cu", "Cu", "Cu", "Cu"], "cell": [[7.1536, 0.0, 0.0], [0.0, 7.997968, 0.0], [1.758593, 0.866447, 18.300013]], "positions": [[3.563318, 0.940581, 14.140571], [5.34165, 2.511367, 15.271574], [3.55877, 4.097101, 15.834861], [3.557269, 1.667986, 16.712556], [5.341917, 3.303053, 17.554307], [7.163972, 0.021547, 0.033126], [1.796749, 1.600915, 0.795779], [3.584375, 3.248172, 1.64335], [3.583261, 0.81615, 2.515391], [1.794596, 2.403309, 3.06761], [1.789584, 7.974155, 4.195602], [5.35857, 2.474207, 13.005228], [3.567393, 4.060447, 12.454369], [3.568473, 1.630805, 11.575474], [5.356463, 3.265012, 10.728742], [1.782114, 0.85147, 9.979804], [3.570636, 2.454792, 9.163225], [5.361774, 4.058146, 8.343133], [1.783439, 1.643935, 7.599622], [3.572971, 3.283721, 6.753757], [3.574197, 0.850583, 5.866963], [1.786327, 2.438797, 5.329286], [5.334937, 4.911794, 14.12801], [7.134714, 6.511435, 15.251048], [5.32803, 8.11244, 15.853679], [5.335473, 5.654124, 16.714777], [7.133768, 7.307936, 17.559501], [1.797169, 4.015162, 0.033723], [3.584261, 5.602316, 0.796155], [5.372375, 7.24874, 1.643562], [5.371549, 4.814347, 2.509103], [3.585044, 6.401537, 3.069217], [3.580417, 3.978688, 4.194561], [7.144373, 6.469497, 12.97121], [5.350239, 8.063666, 12.448164], [5.349971, 5.626492, 11.559039], [7.146035, 7.269235, 10.71447], [3.570324, 4.847001, 9.972443], [5.357062, 6.456401, 9.157417], [7.148208, 8.060323, 8.33798], [3.571762, 5.642358, 7.597418], [5.361466, 7.283666, 6.750604], [5.363209, 4.84983, 5.87189], [3.574096, 6.436794, 5.329886], [7.139977, 0.945269, 14.136736], [1.774554, 2.511821, 15.271764], [7.135318, 4.077137, 15.8431], [7.1344, 1.668916, 16.709139], [1.771307, 3.302998, 17.554769], [3.584206, 0.021787, 0.033084], [5.373221, 1.601367, 0.79286], [7.160563, 3.248203, 1.642572], [7.159206, 0.816383, 2.514282], [5.372117, 2.403273, 3.067086], [5.367058, 7.97625, 4.193533], [1.776884, 2.474137, 13.005267], [7.143747, 4.057001, 12.440443], [7.144879, 1.625134, 11.573882], [1.782426, 3.264914, 10.728603], [5.35743, 0.851688, 9.979657], [7.147518, 2.455426, 9.165502], [1.781342, 4.05839, 8.342567], [5.360358, 1.644365, 7.599422], [7.149996, 3.282167, 6.752437], [7.150774, 0.851415, 5.866603], [5.361199, 2.438309, 5.328956], [1.791386, 4.911827, 14.127241], [3.558287, 6.509201, 15.26875], [1.789438, 8.112336, 15.852007], [1.779577, 5.653458, 16.713828], [3.556398, 7.302144, 17.558733], [5.374211, 4.013797, 0.033113], [7.162506, 5.60213, 0.795751], [1.795823, 7.248429, 1.648448], [1.793809, 4.815064, 2.514873], [7.158737, 6.402586, 3.068622], [7.153146, 3.978191, 4.194773], [3.567431, 6.471218, 12.998447], [1.783902, 8.06367, 12.447785], [1.786356, 5.626273, 11.558646], [3.569639, 7.267434, 10.725323], [7.146324, 4.850997, 9.978953], [1.784337, 6.45635, 9.15771], [3.571449, 8.059316, 8.340427], [7.148816, 5.64312, 7.598835], [1.784638, 7.283059, 6.750991], [1.785241, 4.850146, 5.868127], [7.149963, 6.436543, 5.32989]]}}, {"cell": "Σ5(210) tilt boundary with one Ga", "site": "in place of one Cu, 0.0 Å from site 3, 12 neighbours at 2.62–2.71 Å and the next at 3.56", "energy_from_the_grain_eV": -0.281, "k_mesh": [5, 4, 2], "energy_eV": -580700.9244448183, "stress_GPa": [[1.4426, 0.0053, -0.0612], [0.0053, 1.7876, 0.0109], [-0.0612, 0.0109, -0.2257]], "total_site_moment_bohr_magnetons": 0.0, "start_made_by": "relaxation in the learned potential PET-OMat", "start_angstrom": {"symbols": ["Cu", "Cu", "Cu", "Cu", "Cu", "Cu", "Cu", "Cu", "Cu", "Cu", "Cu", "Cu", "Cu", "Cu", "Cu", "Cu", "Cu", "Cu", "Cu", "Cu", "Cu", "Cu", "Cu", "Cu", "Cu", "Cu", "Cu", "Cu", "Cu", "Cu", "Cu", "Cu", "Cu", "Cu", "Cu", "Cu", "Cu", "Cu", "Cu", "Cu", "Cu", "Cu", "Cu", "Cu", "Cu", "Cu", "Cu", "Cu", "Cu", "Cu", "Cu", "Cu", "Cu", "Cu", "Cu", "Cu", "Cu", "Cu", "Cu", "Cu", "Cu", "Cu", "Cu", "Cu", "Cu", "Cu", "Cu", "Cu", "Cu", "Cu", "Cu", "Cu", "Cu", "Cu", "Cu", "Cu", "Ga", "Cu", "Cu", "Cu", "Cu", "Cu", "Cu", "Cu", "Cu", "Cu", "Cu", "Cu"], "cell": [[7.1536, 0.0, 0.0], [0.0, 7.997968, 0.0], [1.758593, 0.866447, 18.300013]], "positions": [[3.563035, 0.943983, 14.140908], [5.346941, 2.506512, 15.269507], [3.559524, 4.093782, 15.805235], [3.557253, 1.656602, 16.693076], [5.345904, 3.302942, 17.536618], [7.162945, 0.01964, 0.008822], [1.799492, 1.596813, 0.775884], [3.585143, 3.239506, 1.614949], [3.583689, 0.79791, 2.505855], [1.809717, 2.382685, 3.055008], [1.792049, 7.966407, 4.191973], [5.355661, 2.48412, 13.005551], [3.566304, 4.071805, 12.477101], [3.567422, 1.635186, 11.583668], [5.35773, 3.276468, 10.740134], [1.780381, 0.858082, 9.994621], [3.569715, 2.459329, 9.180577], [5.358235, 4.062982, 8.363172], [1.785417, 1.642566, 7.611742], [3.572077, 3.277953, 6.775914], [3.573151, 0.841701, 5.868359], [1.795828, 2.42669, 5.336063], [5.351497, 4.943367, 14.139447], [7.134659, 6.508403, 15.270093], [5.346848, 8.094042, 15.810202], [5.346418, 5.655809, 16.692782], [7.133236, 7.304348, 17.541918], [1.798468, 4.016418, 0.000151], [3.585876, 5.5988, 0.777667], [5.371513, 7.244508, 1.626043], [5.359545, 4.805782, 2.489304], [3.583876, 6.391833, 3.060062], [3.578003, 3.968406, 4.191994], [7.143366, 6.483441, 13.004448], [5.355046, 8.070707, 12.476774], [5.356067, 5.635335, 11.580284], [7.145816, 7.275569, 10.736311], [3.569451, 4.858001, 9.993009], [5.357551, 6.461475, 9.174103], [7.147337, 8.064228, 8.355647], [3.57144, 5.645471, 7.609122], [5.358574, 7.28411, 6.765495], [5.349144, 4.84919, 5.887299], [3.572964, 6.435647, 5.330626], [7.140507, 0.943823, 14.141194], [1.770244, 2.506546, 15.26938], [7.13582, 4.094203, 15.805156], [7.135398, 1.655443, 16.692146], [1.76837, 3.302985, 17.537323], [3.586719, 0.019553, 0.007207], [5.372462, 1.596283, 0.776036], [7.162081, 3.235409, 1.610183], [7.160625, 0.802355, 2.50466], [5.35941, 2.382222, 3.055185], [5.365748, 7.965184, 4.191671], [1.778511, 2.484688, 13.005512], [7.144003, 4.071797, 12.478904], [7.14495, 1.635293, 11.582986], [1.779926, 3.276878, 10.73999], [5.357995, 0.858065, 9.994564], [7.146887, 2.459343, 9.178379], [1.783687, 4.063158, 8.362958], [5.357119, 1.643107, 7.612133], [7.148963, 3.274688, 6.782088], [7.150675, 0.843702, 5.871661], [5.34989, 2.426457, 5.336399], [1.77465, 4.944921, 14.139791], [3.559147, 6.506715, 15.270226], [1.771454, 8.09245, 15.810675], [1.769272, 5.655366, 16.691461], [3.557867, 7.30456, 17.541528], [5.374433, 4.016635, 0.001016], [7.163247, 5.600274, 0.774536], [1.798296, 7.244948, 1.625426], [1.808397, 4.805887, 2.487291], [7.16177, 6.40162, 3.055711], [7.155702, 3.969148, 4.190216], [3.567268, 6.482962, 13.004827], [1.778196, 8.070375, 12.479079], [1.779373, 5.635462, 11.580247], [3.568595, 7.276212, 10.737982], [7.145734, 4.857583, 9.994529], [1.782645, 6.461435, 9.17405], [3.570852, 8.063677, 8.357414], [7.147687, 5.647011, 7.613835], [1.785785, 7.283767, 6.765318], [1.797814, 4.848955, 5.88737], [7.149727, 6.443982, 5.335954]]}, "relaxed_by_dft_angstrom": {"symbols": ["Cu", "Cu", "Cu", "Cu", "Cu", "Cu", "Cu", "Cu", "Cu", "Cu", "Cu", "Cu", "Cu", "Cu", "Cu", "Cu", "Cu", "Cu", "Cu", "Cu", "Cu", "Cu", "Cu", "Cu", "Cu", "Cu", "Cu", "Cu", "Cu", "Cu", "Cu", "Cu", "Cu", "Cu", "Cu", "Cu", "Cu", "Cu", "Cu", "Cu", "Cu", "Cu", "Cu", "Cu", "Cu", "Cu", "Cu", "Cu", "Cu", "Cu", "Cu", "Cu", "Cu", "Cu", "Cu", "Cu", "Cu", "Cu", "Cu", "Cu", "Cu", "Cu", "Cu", "Cu", "Cu", "Cu", "Cu", "Cu", "Cu", "Cu", "Cu", "Cu", "Cu", "Cu", "Cu", "Cu", "Ga", "Cu", "Cu", "Cu", "Cu", "Cu", "Cu", "Cu", "Cu", "Cu", "Cu", "Cu"], "cell": [[7.1536, 0.0, 0.0], [0.0, 7.997968, 0.0], [1.758593, 0.866447, 18.300013]], "positions": [[3.561487, 0.931801, 14.141775], [5.347027, 2.498542, 15.267667], [3.559185, 4.087694, 15.81787], [3.557526, 1.654021, 16.692528], [5.34555, 3.300508, 17.536623], [7.162988, 0.021392, 0.010602], [1.799047, 1.602012, 0.778134], [3.58468, 3.244493, 1.616669], [3.583785, 0.809434, 2.49823], [1.807785, 2.392499, 3.058041], [1.790485, 7.973083, 4.19165], [5.354952, 2.478828, 13.006998], [3.566744, 4.066873, 12.465524], [3.568112, 1.632844, 11.584209], [5.357229, 3.273876, 10.739108], [1.780159, 0.858147, 9.993812], [3.57023, 2.459631, 9.178934], [5.359451, 4.064721, 8.362329], [1.785626, 1.647227, 7.609984], [3.572624, 3.280555, 6.773343], [3.573468, 0.845714, 5.874722], [1.795235, 2.429839, 5.334258], [5.35156, 4.932786, 14.138957], [7.136155, 6.499933, 15.268893], [5.347592, 8.087315, 15.82531], [5.346314, 5.653677, 16.69112], [7.133129, 7.301831, 17.544236], [1.797899, 4.017602, 0.000628], [3.586073, 5.602523, 0.779594], [5.372269, 7.25012, 1.630248], [5.360005, 4.813677, 2.477797], [3.584191, 6.400169, 3.061985], [3.578199, 3.978092, 4.192161], [7.144332, 6.477984, 13.005736], [5.355932, 8.065276, 12.464522], [5.356394, 5.633654, 11.581794], [7.145553, 7.272991, 10.73399], [3.569056, 4.857553, 9.994092], [5.357226, 6.462101, 9.171137], [7.147989, 8.065964, 8.352296], [3.570879, 5.647678, 7.608351], [5.359331, 7.286539, 6.759979], [5.350165, 4.850628, 5.899971], [3.573075, 6.434582, 5.32911], [7.141271, 0.932104, 14.141569], [1.769823, 2.499624, 15.267625], [7.135916, 4.087523, 15.819819], [7.134942, 1.653997, 16.692972], [1.76867, 3.300314, 17.537246], [3.586387, 0.021766, 0.010063], [5.371869, 1.602101, 0.777915], [7.161478, 3.239075, 1.610452], [7.160114, 0.809227, 2.493653], [5.360632, 2.393221, 3.057936], [5.366369, 7.973077, 4.192078], [1.77971, 2.478327, 13.006927], [7.143665, 4.065794, 12.466201], [7.14456, 1.634246, 11.584946], [1.780711, 3.27388, 10.739202], [5.358653, 0.858407, 9.993393], [7.147137, 2.459885, 9.177458], [1.782639, 4.064261, 8.361929], [5.35737, 1.647353, 7.609889], [7.149323, 3.275722, 6.780264], [7.150485, 0.844618, 5.880937], [5.350881, 2.429345, 5.334118], [1.774407, 4.931214, 14.139333], [3.557456, 6.500292, 15.268646], [1.770459, 8.086998, 15.827711], [1.769521, 5.653413, 16.692192], [3.558076, 7.301809, 17.54441], [5.374568, 4.017901, 0.00154], [7.162126, 5.603673, 0.775963], [1.797654, 7.250536, 1.630279], [1.807595, 4.813414, 2.475353], [7.161454, 6.405174, 3.059745], [7.156087, 3.976648, 4.192194], [3.567255, 6.477606, 13.005397], [1.778005, 8.064544, 12.464177], [1.779505, 5.633946, 11.581864], [3.569034, 7.273689, 10.734784], [7.146402, 4.857861, 9.995117], [1.782733, 6.462011, 9.171378], [3.570674, 8.066327, 8.353271], [7.148264, 5.649686, 7.614175], [1.78539, 7.286266, 6.759821], [1.796728, 4.850809, 5.89933], [7.149519, 6.439589, 5.333528]]}}, {"cell": "Σ5(210) tilt boundary with one Ga", "site": "in place of one Cu, 0.1 Å from site 2, 11 neighbours at 2.46–2.70 Å and the next at 3.31", "energy_from_the_grain_eV": -0.188, "k_mesh": [5, 4, 2], "energy_eV": -580700.8329402596, "stress_GPa": [[1.4096, 0.0042, -0.0663], [0.0042, 1.7845, 0.0549], [-0.0663, 0.0549, -0.1418]], "total_site_moment_bohr_magnetons": 0.0, "start_made_by": "relaxation in the learned potential PET-OMat", "start_angstrom": {"symbols": ["Cu", "Cu", "Cu", "Cu", "Cu", "Cu", "Cu", "Cu", "Cu", "Cu", "Cu", "Cu", "Cu", "Cu", "Cu", "Cu", "Cu", "Cu", "Cu", "Cu", "Cu", "Cu", "Cu", "Cu", "Cu", "Cu", "Cu", "Cu", "Cu", "Cu", "Cu", "Cu", "Cu", "Cu", "Cu", "Cu", "Cu", "Cu", "Cu", "Cu", "Cu", "Cu", "Cu", "Cu", "Cu", "Cu", "Cu", "Cu", "Cu", "Cu", "Cu", "Cu", "Ga", "Cu", "Cu", "Cu", "Cu", "Cu", "Cu", "Cu", "Cu", "Cu", "Cu", "Cu", "Cu", "Cu", "Cu", "Cu", "Cu", "Cu", "Cu", "Cu", "Cu", "Cu", "Cu", "Cu", "Cu", "Cu", "Cu", "Cu", "Cu", "Cu", "Cu", "Cu", "Cu", "Cu", "Cu", "Cu"], "cell": [[7.1536, 0.0, 0.0], [0.0, 7.997968, 0.0], [1.758593, 0.866447, 18.300013]], "positions": [[3.563566, 0.949779, 14.137435], [5.34701, 2.514324, 15.266568], [3.55926, 4.101379, 15.805599], [3.558589, 1.663239, 16.690878], [5.345662, 3.313224, 17.535133], [7.163156, 0.020894, -0.007171], [1.804098, 1.608183, 0.773066], [3.584413, 3.257061, 1.615734], [3.583164, 0.801964, 2.50526], [1.82067, 2.41001, 3.061841], [1.819806, 7.950351, 4.217773], [5.35566, 2.484478, 13.001068], [3.566717, 4.070422, 12.472444], [3.567601, 1.634049, 11.577694], [5.357416, 3.273339, 10.732652], [1.780848, 0.853628, 9.990741], [3.570125, 2.45543, 9.169711], [5.359915, 4.057318, 8.351878], [1.783793, 1.637271, 7.607821], [3.57251, 3.278962, 6.76355], [3.574008, 0.840158, 5.87856], [1.785669, 2.427734, 5.336265], [5.351261, 4.946461, 14.136732], [7.133583, 6.513205, 15.267141], [5.346706, 8.099916, 15.802273], [5.346052, 5.662641, 16.692731], [7.131582, 7.308944, 17.536942], [1.797133, 4.025177, 0.006217], [3.585348, 5.606808, 0.777577], [5.370262, 7.237164, 1.621997], [5.36256, 4.807868, 2.51013], [3.584092, 6.388793, 3.063532], [3.578932, 3.961395, 4.196961], [7.143983, 6.482699, 13.002316], [5.354678, 8.069854, 12.475727], [5.356695, 5.632987, 11.577991], [7.145745, 7.272053, 10.735277], [3.569452, 4.852592, 9.989892], [5.35836, 6.453333, 9.172526], [7.147956, 8.055159, 8.356526], [3.571411, 5.635118, 7.607885], [5.359434, 7.270876, 6.76852], [5.363708, 4.838713, 5.86388], [3.573428, 6.420463, 5.336315], [7.14006, 0.948814, 14.137958], [1.769643, 2.513883, 15.268402], [7.135312, 4.102033, 15.804514], [7.133449, 1.662843, 16.690651], [1.767969, 3.316279, 17.537559], [3.586138, 0.024053, 0.003841], [5.367516, 1.607646, 0.773614], [7.16147, 3.260389, 1.635446], [7.159537, 0.814119, 2.603154], [5.347236, 2.410237, 3.062139], [5.337628, 7.949358, 4.218766], [1.779023, 2.484292, 13.002143], [7.14402, 4.070663, 12.47329], [7.145065, 1.633936, 11.578224], [1.780344, 3.27332, 10.732759], [5.358117, 0.853716, 9.991188], [7.147084, 2.454919, 9.169778], [1.782212, 4.057824, 8.351968], [5.359305, 1.637063, 7.607877], [7.149542, 3.277669, 6.76264], [7.150848, 0.838933, 5.882933], [5.361256, 2.428205, 5.336719], [1.775111, 4.945497, 14.136876], [3.559184, 6.51239, 15.266735], [1.770731, 8.098519, 15.8003], [1.769098, 5.66385, 16.688929], [3.558847, 7.309198, 17.536526], [5.374957, 4.025375, 0.006488], [7.162719, 5.598353, 0.773469], [1.799166, 7.23767, 1.621947], [1.804378, 4.808096, 2.510386], [7.160908, 6.364942, 3.063768], [7.155638, 3.97322, 4.197864], [3.567126, 6.481423, 13.00184], [1.778905, 8.069878, 12.475695], [1.779156, 5.632527, 11.578404], [3.568954, 7.272149, 10.735406], [7.146081, 4.852261, 9.989819], [1.781968, 6.453323, 9.172623], [3.571203, 8.055517, 8.357361], [7.148161, 5.636388, 7.608334], [1.785832, 7.27128, 6.768081], [1.784647, 4.838369, 5.864111], [7.15064, 6.427824, 5.337603]]}, "relaxed_by_dft_angstrom": {"symbols": ["Cu", "Cu", "Cu", "Cu", "Cu", "Cu", "Cu", "Cu", "Cu", "Cu", "Cu", "Cu", "Cu", "Cu", "Cu", "Cu", "Cu", "Cu", "Cu", "Cu", "Cu", "Cu", "Cu", "Cu", "Cu", "Cu", "Cu", "Cu", "Cu", "Cu", "Cu", "Cu", "Cu", "Cu", "Cu", "Cu", "Cu", "Cu", "Cu", "Cu", "Cu", "Cu", "Cu", "Cu", "Cu", "Cu", "Cu", "Cu", "Cu", "Cu", "Cu", "Cu", "Ga", "Cu", "Cu", "Cu", "Cu", "Cu", "Cu", "Cu", "Cu", "Cu", "Cu", "Cu", "Cu", "Cu", "Cu", "Cu", "Cu", "Cu", "Cu", "Cu", "Cu", "Cu", "Cu", "Cu", "Cu", "Cu", "Cu", "Cu", "Cu", "Cu", "Cu", "Cu", "Cu", "Cu", "Cu", "Cu"], "cell": [[7.1536, 0.0, 0.0], [0.0, 7.997968, 0.0], [1.758593, 0.866447, 18.300013]], "positions": [[3.563468, 0.93857, 14.13797], [5.34709, 2.51022, 15.266169], [3.559345, 4.097719, 15.825021], [3.557458, 1.661726, 16.690436], [5.345593, 3.312081, 17.540039], [7.162849, 0.021095, -0.003809], [1.803739, 1.61025, 0.775104], [3.584373, 3.260132, 1.620068], [3.583033, 0.805897, 2.493825], [1.820319, 2.414689, 3.066398], [1.815753, 7.959568, 4.214344], [5.355601, 2.476969, 13.003225], [3.567427, 4.063511, 12.462919], [3.568048, 1.630484, 11.57924], [5.357912, 3.268585, 10.731441], [1.7807, 0.852063, 9.990564], [3.57014, 2.454964, 9.168405], [5.360196, 4.059449, 8.350725], [1.783893, 1.640015, 7.605539], [3.572241, 3.28275, 6.761193], [3.573971, 0.846375, 5.879173], [1.78352, 2.432357, 5.336165], [5.351714, 4.937079, 14.13827], [7.1348, 6.506549, 15.26644], [5.347773, 8.095331, 15.814302], [5.345843, 5.663764, 16.692879], [7.132709, 7.307909, 17.537087], [1.796052, 4.02729, 0.010735], [3.585277, 5.609992, 0.777235], [5.367238, 7.237434, 1.621202], [5.365465, 4.813836, 2.497246], [3.583324, 6.391672, 3.064172], [3.578189, 3.967108, 4.195321], [7.144995, 6.476187, 13.004763], [5.355804, 8.063462, 12.464269], [5.356782, 5.62952, 11.580791], [7.146356, 7.267686, 10.734338], [3.569709, 4.851652, 9.990751], [5.358454, 6.454046, 9.170607], [7.148125, 8.056352, 8.352765], [3.571446, 5.639838, 7.606631], [5.359292, 7.274994, 6.762873], [5.362614, 4.843069, 5.873676], [3.573438, 6.42464, 5.331956], [7.139844, 0.938334, 14.138139], [1.769568, 2.510728, 15.267231], [7.135444, 4.097791, 15.825445], [7.134717, 1.661811, 16.691468], [1.768564, 3.313751, 17.540487], [3.585778, 0.026598, 0.003612], [5.366986, 1.610246, 0.776001], [7.161098, 3.260625, 1.639138], [7.159396, 0.821257, 2.575541], [5.346851, 2.41537, 3.066868], [5.340146, 7.959206, 4.214883], [1.779591, 2.477124, 13.00384], [7.143808, 4.063231, 12.462981], [7.145187, 1.630538, 11.58009], [1.780751, 3.268887, 10.731987], [5.358474, 0.852398, 9.990334], [7.147537, 2.455206, 9.168275], [1.782178, 4.059506, 8.350911], [5.359347, 1.640253, 7.605764], [7.149801, 3.281675, 6.760934], [7.150597, 0.841188, 5.888733], [5.363025, 2.432887, 5.336665], [1.774777, 4.934896, 14.140268], [3.558685, 6.507646, 15.265808], [1.770322, 8.094903, 15.813387], [1.769617, 5.664498, 16.69135], [3.557601, 7.307863, 17.537449], [5.375915, 4.027211, 0.010373], [7.161771, 5.600791, 0.777894], [1.801209, 7.23718, 1.621182], [1.800459, 4.813484, 2.497112], [7.160479, 6.377221, 3.065939], [7.154907, 3.985847, 4.197502], [3.567147, 6.476106, 13.004108], [1.778527, 8.063069, 12.464867], [1.779642, 5.62865, 11.582024], [3.569116, 7.268444, 10.734032], [7.146545, 4.851708, 9.990748], [1.782743, 6.453606, 9.171305], [3.571265, 8.057779, 8.353776], [7.148862, 5.640425, 7.608387], [1.786464, 7.274607, 6.76302], [1.785116, 4.842874, 5.873539], [7.150274, 6.427364, 5.335859]]}}, {"cell": "Σ5(210) tilt boundary with one Ga", "site": "interstitial, 11 neighbours at 2.29–3.04 Å and the next at 3.49", "energy_from_the_grain_eV": 0.035, "k_mesh": [5, 4, 2], "energy_eV": -587331.7387333848, "stress_GPa": [[-0.1372, 0.0011, -0.0926], [0.0011, 0.1597, -0.0402], [-0.0926, -0.0402, -2.0991]], "total_site_moment_bohr_magnetons": 0.0, "start_made_by": "relaxation in the learned potential PET-OMat", "start_angstrom": {"symbols": ["Cu", "Cu", "Cu", "Cu", "Cu", "Cu", "Cu", "Cu", "Cu", "Cu", "Cu", "Cu", "Cu", "Cu", "Cu", "Cu", "Cu", "Cu", "Cu", "Cu", "Cu", "Cu", "Cu", "Cu", "Cu", "Cu", "Cu", "Cu", "Cu", "Cu", "Cu", "Cu", "Cu", "Cu", "Cu", "Cu", "Cu", "Cu", "Cu", "Cu", "Cu", "Cu", "Cu", "Cu", "Cu", "Cu", "Cu", "Cu", "Cu", "Cu", "Cu", "Cu", "Cu", "Cu", "Cu", "Cu", "Cu", "Cu", "Cu", "Cu", "Cu", "Cu", "Cu", "Cu", "Cu", "Cu", "Cu", "Cu", "Cu", "Cu", "Cu", "Cu", "Cu", "Cu", "Cu", "Cu", "Cu", "Cu", "Cu", "Cu", "Cu", "Cu", "Cu", "Cu", "Cu", "Cu", "Cu", "Cu", "Ga"], "cell": [[7.1536, 0.0, 0.0], [0.0, 7.997968, 0.0], [1.758593, 0.866447, 18.300013]], "positions": [[3.599044, 0.951236, 14.157545], [5.347036, 2.552774, 15.274195], [3.561403, 4.120962, 15.848817], [3.575868, 1.752184, 16.782812], [5.345673, 3.343647, 17.585375], [7.162193, 0.121511, 0.181517], [1.799555, 1.677065, 0.834836], [3.586013, 3.318622, 1.644525], [3.583264, 0.886649, 2.5894], [1.803152, 2.485112, 3.065111], [1.79521, 7.990101, 4.213645], [5.355291, 2.444843, 12.994741], [3.573571, 4.008707, 12.420244], [3.589585, 1.632854, 11.502542], [5.35769, 3.241431, 10.691223], [1.782053, 0.869069, 9.854638], [3.572648, 2.458021, 9.112813], [5.360287, 4.058236, 8.320481], [1.782828, 1.651301, 7.542091], [3.572935, 3.295319, 6.729023], [3.573155, 0.863358, 5.832022], [1.784743, 2.456237, 5.309962], [5.351119, 4.856164, 14.115745], [6.917701, 6.52866, 15.309423], [5.347059, 8.220884, 15.963033], [5.347463, 5.651176, 16.832282], [7.09608, 7.358055, 17.61949], [1.770696, 4.072093, 0.043002], [3.585327, 5.653038, 0.847631], [5.364189, 7.321884, 1.692335], [5.376898, 4.880463, 2.535645], [3.584254, 6.456647, 3.091979], [3.580682, 4.014333, 4.192452], [7.032234, 6.414426, 12.951616], [5.355075, 8.073502, 12.388707], [5.355559, 5.576113, 11.483955], [7.112541, 7.247129, 10.660874], [3.55415, 4.828465, 9.955605], [5.35975, 6.437999, 9.108234], [7.143647, 8.05926, 8.294314], [3.56287, 5.635697, 7.590442], [5.365256, 7.286957, 6.731942], [5.363212, 4.860222, 5.849758], [3.570425, 6.443571, 5.343685], [7.104955, 0.952662, 14.159278], [1.769531, 2.497192, 15.287593], [7.133828, 4.122125, 15.84645], [7.115532, 1.753956, 16.785052], [1.768308, 3.367197, 17.558451], [3.586031, 0.094117, 0.114975], [5.371615, 1.678079, 0.838798], [7.160497, 3.313589, 1.655589], [7.159832, 0.894405, 2.620597], [5.364869, 2.484514, 3.073413], [5.362501, 7.989951, 4.21233], [1.779092, 2.402402, 12.985597], [7.136879, 4.008143, 12.420402], [7.123676, 1.631828, 11.503907], [1.780098, 3.24465, 10.71093], [5.357768, 0.844708, 9.914528], [7.144928, 2.457716, 9.114316], [1.781866, 4.052215, 8.323066], [5.360623, 1.646507, 7.563533], [7.149181, 3.293623, 6.73024], [7.152092, 0.861057, 5.824345], [5.362035, 2.451103, 5.321545], [1.777001, 4.691235, 14.099697], [3.778592, 6.526201, 15.310547], [1.76746, 8.226502, 16.205465], [1.769927, 5.728001, 16.6465], [3.593738, 7.358236, 17.618967], [5.402701, 4.072011, 0.042468], [7.162809, 5.668005, 0.785783], [1.804859, 7.322018, 1.69263], [1.790034, 4.880571, 2.537024], [7.160543, 6.458793, 3.062556], [7.15409, 4.007737, 4.193062], [3.676036, 6.41708, 12.95212], [1.780838, 8.09694, 12.120745], [1.779059, 5.606036, 11.567872], [3.602511, 7.246767, 10.659346], [7.160929, 4.829736, 9.953757], [1.780749, 6.450723, 9.150338], [3.575792, 8.057578, 8.292296], [7.156927, 5.637836, 7.582384], [1.780172, 7.285781, 6.745355], [1.784816, 4.857558, 5.847527], [7.153181, 6.440431, 5.322402], [1.774133, 7.12515, 14.202819]]}, "relaxed_by_dft_angstrom": {"symbols": ["Cu", "Cu", "Cu", "Cu", "Cu", "Cu", "Cu", "Cu", "Cu", "Cu", "Cu", "Cu", "Cu", "Cu", "Cu", "Cu", "Cu", "Cu", "Cu", "Cu", "Cu", "Cu", "Cu", "Cu", "Cu", "Cu", "Cu", "Cu", "Cu", "Cu", "Cu", "Cu", "Cu", "Cu", "Cu", "Cu", "Cu", "Cu", "Cu", "Cu", "Cu", "Cu", "Cu", "Cu", "Cu", "Cu", "Cu", "Cu", "Cu", "Cu", "Cu", "Cu", "Cu", "Cu", "Cu", "Cu", "Cu", "Cu", "Cu", "Cu", "Cu", "Cu", "Cu", "Cu", "Cu", "Cu", "Cu", "Cu", "Cu", "Cu", "Cu", "Cu", "Cu", "Cu", "Cu", "Cu", "Cu", "Cu", "Cu", "Cu", "Cu", "Cu", "Cu", "Cu", "Cu", "Cu", "Cu", "Cu", "Ga"], "cell": [[7.1536, 0.0, 0.0], [0.0, 7.997968, 0.0], [1.758593, 0.866447, 18.300013]], "positions": [[3.599044, 0.951236, 14.157545], [5.347036, 2.552774, 15.274195], [3.561403, 4.120962, 15.848817], [3.575868, 1.752184, 16.782812], [5.345673, 3.343647, 17.585375], [7.162193, 0.121511, 0.181517], [1.799555, 1.677065, 0.834836], [3.586013, 3.318622, 1.644525], [3.583264, 0.886649, 2.5894], [1.803152, 2.485112, 3.065111], [1.79521, 7.990101, 4.213645], [5.355291, 2.444843, 12.994741], [3.573571, 4.008707, 12.420244], [3.589585, 1.632854, 11.502542], [5.35769, 3.241431, 10.691223], [1.782053, 0.869069, 9.854638], [3.572648, 2.458021, 9.112813], [5.360287, 4.058236, 8.320481], [1.782828, 1.651301, 7.542091], [3.572935, 3.295319, 6.729023], [3.573155, 0.863358, 5.832022], [1.784743, 2.456237, 5.309962], [5.351119, 4.856164, 14.115745], [6.917701, 6.52866, 15.309423], [5.347059, 8.220884, 15.963033], [5.347463, 5.651176, 16.832282], [7.09608, 7.358055, 17.61949], [1.770696, 4.072093, 0.043002], [3.585327, 5.653038, 0.847631], [5.364189, 7.321884, 1.692335], [5.376898, 4.880463, 2.535645], [3.584254, 6.456647, 3.091979], [3.580682, 4.014333, 4.192452], [7.032234, 6.414426, 12.951616], [5.355075, 8.073502, 12.388707], [5.355559, 5.576113, 11.483955], [7.112541, 7.247129, 10.660874], [3.55415, 4.828465, 9.955605], [5.35975, 6.437999, 9.108234], [7.143647, 8.05926, 8.294314], [3.56287, 5.635697, 7.590442], [5.365256, 7.286957, 6.731942], [5.363212, 4.860222, 5.849758], [3.570425, 6.443571, 5.343685], [7.104955, 0.952662, 14.159278], [1.769531, 2.497192, 15.287593], [7.133828, 4.122125, 15.84645], [7.115532, 1.753956, 16.785052], [1.768308, 3.367197, 17.558451], [3.586031, 0.094117, 0.114975], [5.371615, 1.678079, 0.838798], [7.160497, 3.313589, 1.655589], [7.159832, 0.894405, 2.620597], [5.364869, 2.484514, 3.073413], [5.362501, 7.989951, 4.21233], [1.779092, 2.402402, 12.985597], [7.136879, 4.008143, 12.420402], [7.123676, 1.631828, 11.503907], [1.780098, 3.24465, 10.71093], [5.357768, 0.844708, 9.914528], [7.144928, 2.457716, 9.114316], [1.781866, 4.052215, 8.323066], [5.360623, 1.646507, 7.563533], [7.149181, 3.293623, 6.73024], [7.152092, 0.861057, 5.824345], [5.362035, 2.451103, 5.321545], [1.777001, 4.691235, 14.099697], [3.778592, 6.526201, 15.310547], [1.76746, 8.226502, 16.205465], [1.769927, 5.728001, 16.6465], [3.593738, 7.358236, 17.618967], [5.402701, 4.072011, 0.042468], [7.162809, 5.668005, 0.785783], [1.804859, 7.322018, 1.69263], [1.790034, 4.880571, 2.537024], [7.160543, 6.458793, 3.062556], [7.15409, 4.007737, 4.193062], [3.676036, 6.41708, 12.95212], [1.780838, 8.09694, 12.120745], [1.779059, 5.606036, 11.567872], [3.602511, 7.246767, 10.659346], [7.160929, 4.829736, 9.953757], [1.780749, 6.450723, 9.150338], [3.575792, 8.057578, 8.292296], [7.156927, 5.637836, 7.582384], [1.780172, 7.285781, 6.745355], [1.784816, 4.857558, 5.847527], [7.153181, 6.440431, 5.322402], [1.774133, 7.12515, 14.202819]]}}, {"cell": "clean Σ9(221) tilt boundary", "dft_version": "0.2.0", "k_mesh": [4, 4, 2], "energy_eV": -636592.3994712739, "stress_GPa": [[0.9708, -0.0, -0.0], [-0.0, -0.3315, -0.0619], [-0.0, -0.0619, -0.0917]], "total_site_moment_bohr_magnetons": 0.0, "start_made_by": "relaxation in the learned potential PET-OMat", "start_angstrom": {"symbols": ["Cu", "Cu", "Cu", "Cu", "Cu", "Cu", "Cu", "Cu", "Cu", "Cu", "Cu", "Cu", "Cu", "Cu", "Cu", "Cu", "Cu", "Cu", "Cu", "Cu", "Cu", "Cu", "Cu", "Cu", "Cu", "Cu", "Cu", "Cu", "Cu", "Cu", "Cu", "Cu", "Cu", "Cu", "Cu", "Cu", "Cu", "Cu", "Cu", "Cu", "Cu", "Cu", "Cu", "Cu", "Cu", "Cu", "Cu", "Cu", "Cu", "Cu", "Cu", "Cu", "Cu", "Cu", "Cu", "Cu", "Cu", "Cu", "Cu", "Cu", "Cu", "Cu", "Cu", "Cu", "Cu", "Cu", "Cu", "Cu", "Cu", "Cu", "Cu", "Cu", "Cu", "Cu", "Cu", "Cu", "Cu", "Cu", "Cu", "Cu", "Cu", "Cu", "Cu", "Cu", "Cu", "Cu", "Cu", "Cu", "Cu", "Cu", "Cu", "Cu", "Cu", "Cu", "Cu", "Cu"], "cell": [[7.587539, -0.0, -0.0], [-0.0, 7.587539, -0.0], [-0.0, 2.402721, 19.598203]], "positions": [[5.68812, 9.375625, 15.15162], [6.95271, 3.921961, 15.783178], [5.68812, 6.052104, 16.300645], [6.95271, 8.132839, 16.919518], [5.68812, 2.650113, 17.546011], [6.95271, 4.77967, 18.116128], [5.68812, 6.873918, 18.711357], [6.95271, 8.972831, 19.317715], [0.629761, 1.107482, 0.306869], [1.894351, 3.206395, 0.913228], [0.629761, 5.300643, 1.508456], [1.894351, 7.430201, 2.078573], [0.629761, 1.947474, 2.705067], [1.894351, 4.02821, 3.323939], [0.629761, 6.158352, 3.841406], [1.894351, 0.704688, 4.472964], [6.95271, 7.332763, 14.467547], [6.95271, 3.095107, 13.490438], [5.68812, 5.159107, 13.942937], [0.629761, 6.926762, 12.363475], [6.95271, 8.973816, 11.868933], [0.629761, 3.618457, 11.425226], [6.95271, 5.651525, 10.679329], [0.629761, 7.741264, 10.023437], [6.95271, 2.33905, 9.601147], [0.629761, 4.428788, 8.945255], [6.95271, 6.461857, 8.199358], [0.629761, 1.106497, 7.755652], [6.95271, 3.153552, 7.26111], [1.894351, 4.921206, 5.681647], [0.629761, 6.985206, 6.134146], [0.629761, 2.74755, 5.157038], [0.629761, 9.375625, 15.15162], [1.894351, 3.921961, 15.783178], [0.629761, 6.052104, 16.300645], [1.894351, 8.132839, 16.919518], [0.629761, 2.650113, 17.546011], [1.894351, 4.77967, 18.116128], [0.629761, 6.873918, 18.711357], [1.894351, 8.972831, 19.317715], [3.15894, 1.107482, 0.306869], [4.42353, 3.206395, 0.913228], [3.15894, 5.300643, 1.508456], [4.42353, 7.430201, 2.078573], [3.15894, 1.947474, 2.705067], [4.42353, 4.02821, 3.323939], [3.15894, 6.158352, 3.841406], [4.42353, 0.704688, 4.472964], [1.894351, 7.332763, 14.467547], [1.894351, 3.095107, 13.490438], [0.629761, 5.159107, 13.942937], [3.15894, 6.926762, 12.363475], [1.894351, 8.973816, 11.868933], [3.15894, 3.618457, 11.425226], [1.894351, 5.651525, 10.679329], [3.15894, 7.741264, 10.023437], [1.894351, 2.33905, 9.601147], [3.15894, 4.428788, 8.945255], [1.894351, 6.461857, 8.199358], [3.15894, 1.106497, 7.755652], [1.894351, 3.153552, 7.26111], [4.42353, 4.921206, 5.681647], [3.15894, 6.985206, 6.134146], [3.15894, 2.74755, 5.157038], [3.15894, 9.375625, 15.15162], [4.42353, 3.921961, 15.783178], [3.15894, 6.052104, 16.300645], [4.42353, 8.132839, 16.919518], [3.15894, 2.650113, 17.546011], [4.42353, 4.77967, 18.116128], [3.15894, 6.873918, 18.711357], [4.42353, 8.972831, 19.317715], [5.68812, 1.107482, 0.306869], [6.95271, 3.206395, 0.913228], [5.68812, 5.300643, 1.508456], [6.95271, 7.430201, 2.078573], [5.68812, 1.947474, 2.705067], [6.95271, 4.02821, 3.323939], [5.68812, 6.158352, 3.841406], [6.95271, 0.704688, 4.472964], [4.42353, 7.332763, 14.467547], [4.42353, 3.095107, 13.490438], [3.15894, 5.159107, 13.942937], [5.68812, 6.926762, 12.363475], [4.42353, 8.973816, 11.868933], [5.68812, 3.618457, 11.425226], [4.42353, 5.651525, 10.679329], [5.68812, 7.741264, 10.023437], [4.42353, 2.33905, 9.601147], [5.68812, 4.428788, 8.945255], [4.42353, 6.461857, 8.199358], [5.68812, 1.106497, 7.755652], [4.42353, 3.153552, 7.26111], [6.95271, 4.921206, 5.681647], [5.68812, 6.985206, 6.134146], [5.68812, 2.74755, 5.157038]]}, "relaxed_by_dft_angstrom": {"symbols": ["Cu", "Cu", "Cu", "Cu", "Cu", "Cu", "Cu", "Cu", "Cu", "Cu", "Cu", "Cu", "Cu", "Cu", "Cu", "Cu", "Cu", "Cu", "Cu", "Cu", "Cu", "Cu", "Cu", "Cu", "Cu", "Cu", "Cu", "Cu", "Cu", "Cu", "Cu", "Cu", "Cu", "Cu", "Cu", "Cu", "Cu", "Cu", "Cu", "Cu", "Cu", "Cu", "Cu", "Cu", "Cu", "Cu", "Cu", "Cu", "Cu", "Cu", "Cu", "Cu", "Cu", "Cu", "Cu", "Cu", "Cu", "Cu", "Cu", "Cu", "Cu", "Cu", "Cu", "Cu", "Cu", "Cu", "Cu", "Cu", "Cu", "Cu", "Cu", "Cu", "Cu", "Cu", "Cu", "Cu", "Cu", "Cu", "Cu", "Cu", "Cu", "Cu", "Cu", "Cu", "Cu", "Cu", "Cu", "Cu", "Cu", "Cu", "Cu", "Cu", "Cu", "Cu", "Cu", "Cu"], "cell": [[7.587539, 0.0, 0.0], [0.0, 7.587539, 0.0], [0.0, 2.402721, 19.598203]], "positions": [[5.68812, 9.375625, 15.15162], [6.95271, 3.921961, 15.783178], [5.68812, 6.052104, 16.300645], [6.95271, 8.132839, 16.919518], [5.68812, 2.650113, 17.546011], [6.95271, 4.77967, 18.116128], [5.68812, 6.873918, 18.711357], [6.95271, 8.972831, 19.317715], [0.629761, 1.107482, 0.306869], [1.894351, 3.206395, 0.913228], [0.629761, 5.300643, 1.508456], [1.894351, 7.430201, 2.078573], [0.629761, 1.947474, 2.705067], [1.894351, 4.02821, 3.323939], [0.629761, 6.158352, 3.841406], [1.894351, 0.704688, 4.472964], [6.95271, 7.332763, 14.467547], [6.95271, 3.095107, 13.490438], [5.68812, 5.159107, 13.942937], [0.629761, 6.926762, 12.363475], [6.95271, 8.973816, 11.868933], [0.629761, 3.618457, 11.425226], [6.95271, 5.651525, 10.679329], [0.629761, 7.741264, 10.023437], [6.95271, 2.33905, 9.601147], [0.629761, 4.428788, 8.945255], [6.95271, 6.461857, 8.199358], [0.629761, 1.106497, 7.755652], [6.95271, 3.153552, 7.26111], [1.894351, 4.921206, 5.681647], [0.629761, 6.985206, 6.134146], [0.629761, 2.74755, 5.157038], [0.629761, 9.375625, 15.15162], [1.894351, 3.921961, 15.783178], [0.629761, 6.052104, 16.300645], [1.894351, 8.132839, 16.919518], [0.629761, 2.650113, 17.546011], [1.894351, 4.77967, 18.116128], [0.629761, 6.873918, 18.711357], [1.894351, 8.972831, 19.317715], [3.15894, 1.107482, 0.306869], [4.42353, 3.206395, 0.913228], [3.15894, 5.300643, 1.508456], [4.42353, 7.430201, 2.078573], [3.15894, 1.947474, 2.705067], [4.42353, 4.02821, 3.323939], [3.15894, 6.158352, 3.841406], [4.42353, 0.704688, 4.472964], [1.894351, 7.332763, 14.467547], [1.894351, 3.095107, 13.490438], [0.629761, 5.159107, 13.942937], [3.15894, 6.926762, 12.363475], [1.894351, 8.973816, 11.868933], [3.15894, 3.618457, 11.425226], [1.894351, 5.651525, 10.679329], [3.15894, 7.741264, 10.023437], [1.894351, 2.33905, 9.601147], [3.15894, 4.428788, 8.945255], [1.894351, 6.461857, 8.199358], [3.15894, 1.106497, 7.755652], [1.894351, 3.153552, 7.26111], [4.42353, 4.921206, 5.681647], [3.15894, 6.985206, 6.134146], [3.15894, 2.74755, 5.157038], [3.15894, 9.375625, 15.15162], [4.42353, 3.921961, 15.783178], [3.15894, 6.052104, 16.300645], [4.42353, 8.132839, 16.919518], [3.15894, 2.650113, 17.546011], [4.42353, 4.77967, 18.116128], [3.15894, 6.873918, 18.711357], [4.42353, 8.972831, 19.317715], [5.68812, 1.107482, 0.306869], [6.95271, 3.206395, 0.913228], [5.68812, 5.300643, 1.508456], [6.95271, 7.430201, 2.078573], [5.68812, 1.947474, 2.705067], [6.95271, 4.02821, 3.323939], [5.68812, 6.158352, 3.841406], [6.95271, 0.704688, 4.472964], [4.42353, 7.332763, 14.467547], [4.42353, 3.095107, 13.490438], [3.15894, 5.159107, 13.942937], [5.68812, 6.926762, 12.363475], [4.42353, 8.973816, 11.868933], [5.68812, 3.618457, 11.425226], [4.42353, 5.651525, 10.679329], [5.68812, 7.741264, 10.023437], [4.42353, 2.33905, 9.601147], [5.68812, 4.428788, 8.945255], [4.42353, 6.461857, 8.199358], [5.68812, 1.106497, 7.755652], [4.42353, 3.153552, 7.26111], [6.95271, 4.921206, 5.681647], [5.68812, 6.985206, 6.134146], [5.68812, 2.74755, 5.157038]]}}, {"cell": "Σ9(221) tilt boundary with one Ga", "site": "in place of one Cu, 0.0 Å from site 2, with like sites only 2.53 Å apart, 10 neighbours at 2.39–2.55 Å and the next at 3.45", "energy_from_the_grain_eV": -0.123, "k_mesh": [4, 4, 2], "energy_eV": -633751.9438898768, "stress_GPa": [[0.6597, -0.0, -0.0], [-0.0, -0.7097, 0.0182], [-0.0, 0.0182, -0.5551]], "total_site_moment_bohr_magnetons": 0.0, "start_made_by": "relaxation in the learned potential PET-OMat", "start_angstrom": {"symbols": ["Cu", "Cu", "Cu", "Cu", "Cu", "Cu", "Cu", "Cu", "Cu", "Cu", "Cu", "Cu", "Cu", "Cu", "Cu", "Cu", "Cu", "Cu", "Cu", "Cu", "Cu", "Cu", "Cu", "Cu", "Cu", "Cu", "Cu", "Cu", "Cu", "Cu", "Cu", "Cu", "Cu", "Cu", "Cu", "Cu", "Cu", "Cu", "Cu", "Cu", "Cu", "Cu", "Cu", "Cu", "Cu", "Cu", "Cu", "Cu", "Cu", "Cu", "Cu", "Cu", "Cu", "Cu", "Cu", "Cu", "Cu", "Cu", "Cu", "Cu", "Ga", "Cu", "Cu", "Cu", "Cu", "Cu", "Cu", "Cu", "Cu", "Cu", "Cu", "Cu", "Cu", "Cu", "Cu", "Cu", "Cu", "Cu", "Cu", "Cu", "Cu", "Cu", "Cu", "Cu", "Cu", "Cu", "Cu", "Cu", "Cu", "Cu", "Cu", "Cu", "Cu", "Cu", "Cu", "Cu"], "cell": [[7.587539, 0.0, 0.0], [0.0, 7.587539, 0.0], [0.0, 2.402721, 19.598203]], "positions": [[5.689064, 9.377443, 15.159897], [6.953372, 3.926122, 15.789371], [5.689064, 6.054731, 16.306659], [6.953555, 8.136008, 16.925054], [5.689064, 2.65493, 17.549106], [6.953656, 4.783947, 18.119616], [5.689064, 6.878258, 18.71437], [6.953364, 8.977869, 19.317537], [0.630676, 1.112352, 0.306777], [1.895295, 3.210194, 0.908587], [0.630076, 5.306559, 1.503321], [1.895295, 7.433029, 2.072802], [0.630115, 1.952556, 2.70125], [1.895295, 4.035002, 3.306691], [0.628728, 6.164049, 3.835968], [1.895295, 0.704753, 4.460406], [6.953386, 7.334341, 14.479208], [6.952958, 3.095806, 13.50229], [5.689064, 5.161473, 13.947811], [0.629476, 6.933013, 12.380396], [6.953326, 8.977075, 11.879156], [0.629459, 3.619538, 11.441762], [6.952263, 5.655343, 10.700989], [0.629239, 7.734879, 10.041045], [6.94778, 2.341201, 9.618612], [0.62636, 4.441333, 8.971679], [6.951369, 6.458854, 8.202446], [0.615947, 1.09281, 7.776731], [6.936561, 3.160713, 7.268405], [1.895295, 4.936867, 5.657225], [0.630444, 6.995241, 6.132036], [0.619308, 2.75526, 5.138637], [0.630745, 9.377383, 15.158242], [1.895295, 3.925596, 15.789166], [0.630562, 6.054842, 16.30563], [1.895295, 8.135916, 16.923903], [0.630473, 2.654449, 17.548272], [1.895295, 4.783611, 18.117875], [0.630541, 6.877966, 18.712381], [1.895295, 8.97726, 19.315378], [3.159913, 1.112352, 0.306777], [4.424349, 3.211553, 0.91272], [3.160513, 5.306559, 1.503321], [4.424661, 7.435366, 2.075756], [3.160475, 1.952556, 2.70125], [4.425583, 4.037394, 3.318756], [3.161861, 6.164049, 3.835968], [4.4244, 0.709109, 4.466771], [1.895295, 7.334244, 14.478714], [1.895295, 3.097514, 13.501884], [0.630455, 5.15996, 13.949274], [3.161113, 6.933013, 12.380396], [1.895295, 8.97429, 11.886281], [3.161131, 3.619538, 11.441762], [1.895295, 5.652853, 10.707064], [3.16135, 7.734879, 10.041045], [1.895295, 2.332697, 9.627076], [3.164229, 4.441333, 8.971679], [1.895295, 6.468217, 8.207605], [3.174642, 1.09281, 7.776731], [1.895295, 3.154309, 7.254342], [4.432093, 4.933311, 5.680501], [3.160145, 6.995241, 6.132036], [3.171282, 2.75526, 5.138637], [3.159844, 9.377383, 15.158242], [4.424757, 3.926122, 15.789371], [3.160027, 6.054842, 16.30563], [4.424573, 8.136008, 16.925054], [3.160116, 2.654449, 17.548272], [4.424472, 4.783947, 18.119616], [3.160048, 6.877966, 18.712381], [4.424764, 8.977869, 19.317537], [5.689064, 1.11299, 0.307953], [6.953779, 3.211553, 0.91272], [5.689064, 5.30669, 1.507165], [6.953467, 7.435366, 2.075756], [5.689064, 1.954424, 2.702978], [6.952545, 4.037394, 3.318756], [5.689064, 6.168209, 3.839232], [6.953728, 0.709109, 4.466771], [4.424742, 7.334341, 14.479208], [4.42517, 3.095806, 13.50229], [3.160134, 5.15996, 13.949274], [5.689064, 6.936492, 12.37804], [4.424803, 8.977075, 11.879156], [5.689064, 3.624482, 11.443124], [4.425866, 5.655343, 10.700989], [5.689064, 7.738957, 10.03375], [4.430348, 2.341201, 9.618612], [5.689064, 4.435227, 8.966711], [4.426759, 6.458854, 8.202446], [5.689064, 1.103419, 7.769263], [4.441567, 3.160713, 7.268405], [6.946036, 4.933311, 5.680501], [5.689064, 7.000564, 6.13477], [5.689064, 2.752035, 5.151812]]}, "relaxed_by_dft_angstrom": {"symbols": ["Cu", "Cu", "Cu", "Cu", "Cu", "Cu", "Cu", "Cu", "Cu", "Cu", "Cu", "Cu", "Cu", "Cu", "Cu", "Cu", "Cu", "Cu", "Cu", "Cu", "Cu", "Cu", "Cu", "Cu", "Cu", "Cu", "Cu", "Cu", "Cu", "Cu", "Cu", "Cu", "Cu", "Cu", "Cu", "Cu", "Cu", "Cu", "Cu", "Cu", "Cu", "Cu", "Cu", "Cu", "Cu", "Cu", "Cu", "Cu", "Cu", "Cu", "Cu", "Cu", "Cu", "Cu", "Cu", "Cu", "Cu", "Cu", "Cu", "Cu", "Ga", "Cu", "Cu", "Cu", "Cu", "Cu", "Cu", "Cu", "Cu", "Cu", "Cu", "Cu", "Cu", "Cu", "Cu", "Cu", "Cu", "Cu", "Cu", "Cu", "Cu", "Cu", "Cu", "Cu", "Cu", "Cu", "Cu", "Cu", "Cu", "Cu", "Cu", "Cu", "Cu", "Cu", "Cu", "Cu"], "cell": [[7.587539, 0.0, 0.0], [0.0, 7.587539, 0.0], [0.0, 2.402721, 19.598203]], "positions": [[5.689064, 9.377443, 15.159897], [6.953372, 3.926122, 15.789371], [5.689064, 6.054731, 16.306659], [6.953555, 8.136008, 16.925054], [5.689064, 2.65493, 17.549106], [6.953656, 4.783947, 18.119616], [5.689064, 6.878258, 18.71437], [6.953364, 8.977869, 19.317537], [0.630676, 1.112352, 0.306777], [1.895295, 3.210194, 0.908587], [0.630076, 5.306559, 1.503321], [1.895295, 7.433029, 2.072802], [0.630115, 1.952556, 2.70125], [1.895295, 4.035002, 3.306691], [0.628728, 6.164049, 3.835968], [1.895295, 0.704753, 4.460406], [6.953386, 7.334341, 14.479208], [6.952958, 3.095806, 13.50229], [5.689064, 5.161473, 13.947811], [0.629476, 6.933013, 12.380396], [6.953326, 8.977075, 11.879156], [0.629459, 3.619538, 11.441762], [6.952263, 5.655343, 10.700989], [0.629239, 7.734879, 10.041045], [6.94778, 2.341201, 9.618612], [0.62636, 4.441333, 8.971679], [6.951369, 6.458854, 8.202446], [0.615947, 1.09281, 7.776731], [6.936561, 3.160713, 7.268405], [1.895295, 4.936867, 5.657225], [0.630444, 6.995241, 6.132036], [0.619308, 2.75526, 5.138637], [0.630745, 9.377383, 15.158242], [1.895295, 3.925596, 15.789166], [0.630562, 6.054842, 16.30563], [1.895295, 8.135916, 16.923903], [0.630473, 2.654449, 17.548272], [1.895295, 4.783611, 18.117875], [0.630541, 6.877966, 18.712381], [1.895295, 8.97726, 19.315378], [3.159913, 1.112352, 0.306777], [4.424349, 3.211553, 0.91272], [3.160513, 5.306559, 1.503321], [4.424661, 7.435366, 2.075756], [3.160475, 1.952556, 2.70125], [4.425583, 4.037394, 3.318756], [3.161861, 6.164049, 3.835968], [4.4244, 0.709109, 4.466771], [1.895295, 7.334244, 14.478714], [1.895295, 3.097514, 13.501884], [0.630455, 5.15996, 13.949274], [3.161113, 6.933013, 12.380396], [1.895295, 8.97429, 11.886281], [3.161131, 3.619538, 11.441762], [1.895295, 5.652853, 10.707064], [3.16135, 7.734879, 10.041045], [1.895295, 2.332697, 9.627076], [3.164229, 4.441333, 8.971679], [1.895295, 6.468217, 8.207605], [3.174642, 1.09281, 7.776731], [1.895295, 3.154309, 7.254342], [4.432093, 4.933311, 5.680501], [3.160145, 6.995241, 6.132036], [3.171282, 2.75526, 5.138637], [3.159844, 9.377383, 15.158242], [4.424757, 3.926122, 15.789371], [3.160027, 6.054842, 16.30563], [4.424573, 8.136008, 16.925054], [3.160116, 2.654449, 17.548272], [4.424472, 4.783947, 18.119616], [3.160048, 6.877966, 18.712381], [4.424764, 8.977869, 19.317537], [5.689064, 1.11299, 0.307953], [6.953779, 3.211553, 0.91272], [5.689064, 5.30669, 1.507165], [6.953467, 7.435366, 2.075756], [5.689064, 1.954424, 2.702978], [6.952545, 4.037394, 3.318756], [5.689064, 6.168209, 3.839232], [6.953728, 0.709109, 4.466771], [4.424742, 7.334341, 14.479208], [4.42517, 3.095806, 13.50229], [3.160134, 5.15996, 13.949274], [5.689064, 6.936492, 12.37804], [4.424803, 8.977075, 11.879156], [5.689064, 3.624482, 11.443124], [4.425866, 5.655343, 10.700989], [5.689064, 7.738957, 10.03375], [4.430348, 2.341201, 9.618612], [5.689064, 4.435227, 8.966711], [4.426759, 6.458854, 8.202446], [5.689064, 1.103419, 7.769263], [4.441567, 3.160713, 7.268405], [6.946036, 4.933311, 5.680501], [5.689064, 7.000564, 6.13477], [5.689064, 2.752035, 5.151812]]}}, {"cell": "Σ9(221) tilt boundary with one Ga", "site": "in place of one Cu, 0.0 Å from site 5, with like sites only 2.53 Å apart, 11 neighbours at 2.50–2.62 Å and the next at 3.07", "energy_from_the_grain_eV": -0.114, "k_mesh": [4, 4, 2], "energy_eV": -633751.933589376, "stress_GPa": [[0.7038, -0.0, -0.0], [-0.0, -0.7931, -0.0742], [-0.0, -0.0742, -0.6385]], "total_site_moment_bohr_magnetons": 0.0, "start_made_by": "relaxation in the learned potential PET-OMat", "start_angstrom": {"symbols": ["Cu", "Cu", "Cu", "Cu", "Cu", "Cu", "Cu", "Cu", "Cu", "Cu", "Cu", "Cu", "Cu", "Cu", "Cu", "Cu", "Cu", "Cu", "Cu", "Cu", "Cu", "Cu", "Cu", "Cu", "Cu", "Cu", "Cu", "Cu", "Cu", "Cu", "Cu", "Cu", "Cu", "Cu", "Cu", "Cu", "Cu", "Cu", "Cu", "Cu", "Cu", "Cu", "Cu", "Cu", "Cu", "Cu", "Cu", "Cu", "Cu", "Cu", "Cu", "Cu", "Cu", "Cu", "Cu", "Cu", "Cu", "Cu", "Cu", "Cu", "Cu", "Cu", "Cu", "Cu", "Cu", "Cu", "Cu", "Cu", "Cu", "Cu", "Cu", "Cu", "Cu", "Cu", "Cu", "Cu", "Cu", "Cu", "Cu", "Cu", "Cu", "Cu", "Cu", "Cu", "Cu", "Cu", "Cu", "Cu", "Cu", "Cu", "Cu", "Cu", "Cu", "Cu", "Cu", "Ga"], "cell": [[7.587539, 0.0, 0.0], [0.0, 7.587539, 0.0], [0.0, 2.402721, 19.598203]], "positions": [[5.689064, 9.378429, 15.153495], [6.953815, 3.926023, 15.785802], [5.689064, 6.054048, 16.30271], [6.953613, 8.135414, 16.919757], [5.689064, 2.652506, 17.545202], [6.953669, 4.78138, 18.115688], [5.689064, 6.875575, 18.707987], [6.953815, 8.972588, 19.313321], [0.63143, 1.108435, 0.303832], [1.895295, 3.210282, 0.908105], [0.632262, 5.301859, 1.504562], [1.895295, 7.427664, 2.073868], [0.635598, 1.949102, 2.694932], [1.895295, 4.029574, 3.324298], [0.633294, 6.159453, 3.841726], [1.895295, 0.704162, 4.461224], [6.953955, 7.335493, 14.475476], [6.954074, 3.100017, 13.498011], [5.689064, 5.162527, 13.94654], [0.631306, 6.938771, 12.374768], [6.953433, 8.979436, 11.879613], [0.631268, 3.625667, 11.437526], [6.954342, 5.658984, 10.698298], [0.63034, 7.744648, 10.032377], [6.955051, 2.345744, 9.619596], [0.632063, 4.440577, 8.967383], [6.954817, 6.462407, 8.202681], [0.633483, 1.112315, 7.770232], [6.963053, 3.166762, 7.290475], [1.895295, 4.92942, 5.687509], [0.635847, 7.00308, 6.137684], [0.641923, 2.745962, 5.166922], [0.630882, 9.378469, 15.154223], [1.895295, 3.925915, 15.785816], [0.630683, 6.054401, 16.302575], [1.895295, 8.135172, 16.921311], [0.630394, 2.652692, 17.545102], [1.895295, 4.782155, 18.115887], [0.630419, 6.875878, 18.709873], [1.895295, 8.974897, 19.314126], [3.15916, 1.108435, 0.303832], [4.423815, 3.207548, 0.907373], [3.158327, 5.301859, 1.504562], [4.423388, 7.425442, 2.07002], [3.154991, 1.949102, 2.694932], [4.417646, 4.038955, 3.315588], [3.157295, 6.159453, 3.841726], [4.416844, 0.690273, 4.454908], [1.895295, 7.335328, 14.475895], [1.895295, 3.099417, 13.497642], [0.630675, 5.1636, 13.944171], [3.159283, 6.938771, 12.374768], [1.895295, 8.981374, 11.875139], [3.159322, 3.625667, 11.437526], [1.895295, 5.661233, 10.697616], [3.160249, 7.744648, 10.032377], [1.895295, 2.3461, 9.612612], [3.158527, 4.440577, 8.967383], [1.895295, 6.465885, 8.205868], [3.157106, 1.112315, 7.770232], [1.895295, 3.169231, 7.279009], [4.413338, 4.942996, 5.699122], [3.154743, 7.00308, 6.137684], [3.148666, 2.745962, 5.166922], [3.159707, 9.378469, 15.154223], [4.424313, 3.926023, 15.785802], [3.159906, 6.054401, 16.302575], [4.424515, 8.135414, 16.919757], [3.160196, 2.652692, 17.545102], [4.42446, 4.78138, 18.115688], [3.16017, 6.875878, 18.709873], [4.424313, 8.972588, 19.313321], [5.689064, 1.107649, 0.303293], [6.954314, 3.207548, 0.907373], [5.689064, 5.299953, 1.502858], [6.95474, 7.425442, 2.07002], [5.689064, 1.946257, 2.689992], [6.960483, 4.038955, 3.315588], [5.689064, 6.15762, 3.84222], [6.961285, 0.690273, 4.454908], [4.424173, 7.335493, 14.475476], [4.424054, 3.100017, 13.498011], [3.159914, 5.1636, 13.944171], [5.689064, 6.935969, 12.37726], [4.424696, 8.979436, 11.879613], [5.689064, 3.625959, 11.438991], [4.423786, 5.658984, 10.698298], [5.689064, 7.739757, 10.04092], [4.423077, 2.345744, 9.619596], [5.689064, 4.439091, 8.968212], [4.423311, 6.462407, 8.202681], [5.689064, 1.104098, 7.792981], [4.415075, 3.166762, 7.290475], [6.96479, 4.942996, 5.699122], [5.689064, 7.001381, 6.140847], [5.689064, 2.721722, 5.192165]]}, "relaxed_by_dft_angstrom": {"symbols": ["Cu", "Cu", "Cu", "Cu", "Cu", "Cu", "Cu", "Cu", "Cu", "Cu", "Cu", "Cu", "Cu", "Cu", "Cu", "Cu", "Cu", "Cu", "Cu", "Cu", "Cu", "Cu", "Cu", "Cu", "Cu", "Cu", "Cu", "Cu", "Cu", "Cu", "Cu", "Cu", "Cu", "Cu", "Cu", "Cu", "Cu", "Cu", "Cu", "Cu", "Cu", "Cu", "Cu", "Cu", "Cu", "Cu", "Cu", "Cu", "Cu", "Cu", "Cu", "Cu", "Cu", "Cu", "Cu", "Cu", "Cu", "Cu", "Cu", "Cu", "Cu", "Cu", "Cu", "Cu", "Cu", "Cu", "Cu", "Cu", "Cu", "Cu", "Cu", "Cu", "Cu", "Cu", "Cu", "Cu", "Cu", "Cu", "Cu", "Cu", "Cu", "Cu", "Cu", "Cu", "Cu", "Cu", "Cu", "Cu", "Cu", "Cu", "Cu", "Cu", "Cu", "Cu", "Cu", "Ga"], "cell": [[7.587539, 0.0, 0.0], [0.0, 7.587539, 0.0], [0.0, 2.402721, 19.598203]], "positions": [[5.689064, 9.384518, 15.154202], [6.953797, 3.926003, 15.784859], [5.689064, 6.053998, 16.30606], [6.953747, 8.139055, 16.918842], [5.689064, 2.654346, 17.543452], [6.953678, 4.782437, 18.118289], [5.689064, 6.876549, 18.705651], [6.953389, 8.974596, 19.31334], [0.631232, 1.106871, 0.302866], [1.895295, 3.208151, 0.90976], [0.631856, 5.301658, 1.500227], [1.895295, 7.428987, 2.076064], [0.636088, 1.946677, 2.694992], [1.895295, 4.033927, 3.317043], [0.632737, 6.160436, 3.840801], [1.895295, 0.696474, 4.462089], [6.953602, 7.334469, 14.483729], [6.954571, 3.10766, 13.493961], [5.689064, 5.167684, 13.955827], [0.630728, 6.940904, 12.377895], [6.953421, 8.984292, 11.875309], [0.631292, 3.623015, 11.427219], [6.954385, 5.660652, 10.696684], [0.629897, 7.74684, 10.03885], [6.954509, 2.343782, 9.614251], [0.632886, 4.437791, 8.970105], [6.954619, 6.463346, 8.214043], [0.633512, 1.105719, 7.778413], [6.965491, 3.166057, 7.286808], [1.895295, 4.921726, 5.675744], [0.6368, 6.991601, 6.144021], [0.643264, 2.74843, 5.155029], [0.630833, 9.383488, 15.153897], [1.895295, 3.92612, 15.785247], [0.630666, 6.054471, 16.30704], [1.895295, 8.138828, 16.921209], [0.630546, 2.653693, 17.543005], [1.895295, 4.782815, 18.118904], [0.630073, 6.876719, 18.708265], [1.895295, 8.97609, 19.315496], [3.159358, 1.106871, 0.302866], [4.424389, 3.206352, 0.909977], [3.158733, 5.301658, 1.500227], [4.423415, 7.425772, 2.072188], [3.154502, 1.946677, 2.694992], [4.418641, 4.039659, 3.310451], [3.157852, 6.160436, 3.840801], [4.41694, 0.685721, 4.457837], [1.895295, 7.333993, 14.484027], [1.895295, 3.107222, 13.49391], [0.630768, 5.169221, 13.956962], [3.159861, 6.940904, 12.377895], [1.895295, 8.985103, 11.872358], [3.159297, 3.623015, 11.427219], [1.895295, 5.662469, 10.69786], [3.160693, 7.74684, 10.03885], [1.895295, 2.343977, 9.608761], [3.157703, 4.437791, 8.970105], [1.895295, 6.469656, 8.220432], [3.157077, 1.105719, 7.778413], [1.895295, 3.163805, 7.276247], [4.412924, 4.936664, 5.683066], [3.153789, 6.991601, 6.144021], [3.147325, 2.74843, 5.155029], [3.159756, 9.383488, 15.153897], [4.424332, 3.926003, 15.784859], [3.159923, 6.054471, 16.30704], [4.424382, 8.139055, 16.918842], [3.160043, 2.653693, 17.543005], [4.424451, 4.782437, 18.118289], [3.160517, 6.876719, 18.708265], [4.42474, 8.974596, 19.31334], [5.689064, 1.1062, 0.303446], [6.953739, 3.206352, 0.909977], [5.689064, 5.299325, 1.498485], [6.954713, 7.425772, 2.072188], [5.689064, 1.94262, 2.692902], [6.959487, 4.039659, 3.310451], [5.689064, 6.159467, 3.8398], [6.961188, 0.685721, 4.457837], [4.424526, 7.334469, 14.483729], [4.423557, 3.10766, 13.493961], [3.159821, 5.169221, 13.956962], [5.689064, 6.939047, 12.378425], [4.424708, 8.984292, 11.875309], [5.689064, 3.623274, 11.428451], [4.423743, 5.660652, 10.696684], [5.689064, 7.743265, 10.043013], [4.423619, 2.343782, 9.614251], [5.689064, 4.435702, 8.971063], [4.423509, 6.463346, 8.214043], [5.689064, 1.101982, 7.793729], [4.412638, 3.166057, 7.286808], [6.965204, 4.936664, 5.683066], [5.689064, 6.990571, 6.145819], [5.689064, 2.723097, 5.186911]]}}, {"cell": "Σ9(221) tilt boundary with one Ga", "site": "in place of one Cu, 0.0 Å from site 4, with like sites only 2.53 Å apart, 11 neighbours at 2.38–2.96 Å and the next at 3.47", "energy_from_the_grain_eV": -0.069, "k_mesh": [4, 4, 2], "energy_eV": -633751.888023995, "stress_GPa": [[0.7327, -0.0, -0.0], [-0.0, -0.8198, -0.0585], [-0.0, -0.0585, -0.656]], "total_site_moment_bohr_magnetons": 0.0, "start_made_by": "relaxation in the learned potential PET-OMat", "start_angstrom": {"symbols": ["Cu", "Cu", "Cu", "Cu", "Cu", "Cu", "Cu", "Cu", "Cu", "Cu", "Cu", "Cu", "Cu", "Cu", "Cu", "Cu", "Cu", "Cu", "Cu", "Cu", "Cu", "Cu", "Cu", "Cu", "Cu", "Cu", "Cu", "Cu", "Cu", "Cu", "Cu", "Cu", "Cu", "Cu", "Cu", "Cu", "Cu", "Cu", "Cu", "Cu", "Cu", "Cu", "Cu", "Cu", "Cu", "Cu", "Cu", "Cu", "Cu", "Cu", "Cu", "Cu", "Cu", "Cu", "Cu", "Cu", "Cu", "Cu", "Cu", "Cu", "Cu", "Ga", "Cu", "Cu", "Cu", "Cu", "Cu", "Cu", "Cu", "Cu", "Cu", "Cu", "Cu", "Cu", "Cu", "Cu", "Cu", "Cu", "Cu", "Cu", "Cu", "Cu", "Cu", "Cu", "Cu", "Cu", "Cu", "Cu", "Cu", "Cu", "Cu", "Cu", "Cu", "Cu", "Cu", "Cu"], "cell": [[7.587539, 0.0, 0.0], [0.0, 7.587539, 0.0], [0.0, 2.402721, 19.598203]], "positions": [[5.689371, 9.379281, 15.154363], [6.95374, 3.927048, 15.786747], [5.689068, 6.055556, 16.302944], [6.953553, 8.136056, 16.921599], [5.689255, 2.653215, 17.545234], [6.953333, 4.782837, 18.116249], [5.688936, 6.876229, 18.710451], [6.953986, 8.974512, 19.315372], [0.630705, 1.110443, 0.302713], [1.89465, 3.208233, 0.909636], [0.630705, 5.301178, 1.50851], [1.893581, 7.431207, 2.071202], [0.630705, 1.949553, 2.698043], [1.892014, 4.023942, 3.324074], [0.630705, 6.160267, 3.840367], [1.892158, 0.707506, 4.458343], [6.953642, 7.33643, 14.475585], [6.954943, 3.101782, 13.499012], [5.688721, 5.16375, 13.945982], [0.630705, 6.936828, 12.374764], [6.953321, 8.980595, 11.881431], [0.630705, 3.625391, 11.43644], [6.954429, 5.659666, 10.694817], [0.630705, 7.747483, 10.037206], [6.954748, 2.344273, 9.616609], [0.630705, 4.437144, 8.962484], [6.956218, 6.467443, 8.210521], [0.630705, 1.10745, 7.771303], [6.960968, 3.157687, 7.279234], [1.878682, 4.925837, 5.691805], [0.630705, 7.004681, 6.134886], [0.630705, 2.741705, 5.16516], [0.630705, 9.379116, 15.155404], [1.895209, 3.927048, 15.786747], [0.630705, 6.055785, 16.304352], [1.895395, 8.136056, 16.921599], [0.630705, 2.653348, 17.545902], [1.895615, 4.782837, 18.116249], [0.630705, 6.876829, 18.7119], [1.894963, 8.974512, 19.315372], [3.159698, 1.108316, 0.303594], [4.424474, 3.203792, 0.903026], [3.159299, 5.30041, 1.50292], [4.424474, 7.429056, 2.070991], [3.158015, 1.947755, 2.697952], [4.424474, 4.018366, 3.303958], [3.150831, 6.162557, 3.83126], [4.424474, 0.711951, 4.457315], [1.895307, 7.33643, 14.475585], [1.894005, 3.101782, 13.499012], [0.630705, 5.1653, 13.947125], [3.159217, 6.935622, 12.374912], [1.895627, 8.980595, 11.881431], [3.15928, 3.625845, 11.439923], [1.89452, 5.659666, 10.694817], [3.158458, 7.746646, 10.038302], [1.894201, 2.344273, 9.616609], [3.157795, 4.433707, 8.968924], [1.89273, 6.467443, 8.210521], [3.157357, 1.113493, 7.774833], [1.887981, 3.157687, 7.279234], [4.424474, 4.931, 5.711188], [3.148969, 7.013376, 6.137143], [3.151629, 2.72802, 5.170732], [3.159578, 9.379281, 15.154363], [4.424474, 3.926246, 15.785048], [3.15988, 6.055556, 16.302944], [4.424474, 8.135823, 16.920117], [3.159694, 2.653215, 17.545234], [4.424474, 4.781226, 18.113113], [3.160013, 6.876229, 18.710451], [4.424474, 8.974172, 19.312739], [5.689251, 1.108316, 0.303594], [6.954299, 3.208233, 0.909636], [5.689649, 5.30041, 1.50292], [6.955367, 7.431207, 2.071202], [5.690934, 1.947755, 2.697952], [6.956934, 4.023942, 3.324074], [5.698117, 6.162557, 3.83126], [6.95679, 0.707506, 4.458343], [4.424474, 7.336814, 14.47437], [4.424474, 3.100179, 13.498116], [3.160227, 5.16375, 13.945982], [5.689731, 6.935622, 12.374912], [4.424474, 8.978875, 11.881062], [5.689669, 3.625845, 11.439923], [4.424474, 5.659043, 10.696235], [5.69049, 7.746646, 10.038302], [4.424474, 2.344543, 9.619477], [5.691153, 4.433707, 8.968924], [4.424474, 6.477325, 8.218761], [5.691591, 1.113493, 7.774833], [4.424474, 3.150526, 7.283339], [6.970267, 4.925837, 5.691805], [5.699979, 7.013376, 6.137143], [5.69732, 2.72802, 5.170732]]}, "relaxed_by_dft_angstrom": {"symbols": ["Cu", "Cu", "Cu", "Cu", "Cu", "Cu", "Cu", "Cu", "Cu", "Cu", "Cu", "Cu", "Cu", "Cu", "Cu", "Cu", "Cu", "Cu", "Cu", "Cu", "Cu", "Cu", "Cu", "Cu", "Cu", "Cu", "Cu", "Cu", "Cu", "Cu", "Cu", "Cu", "Cu", "Cu", "Cu", "Cu", "Cu", "Cu", "Cu", "Cu", "Cu", "Cu", "Cu", "Cu", "Cu", "Cu", "Cu", "Cu", "Cu", "Cu", "Cu", "Cu", "Cu", "Cu", "Cu", "Cu", "Cu", "Cu", "Cu", "Cu", "Cu", "Ga", "Cu", "Cu", "Cu", "Cu", "Cu", "Cu", "Cu", "Cu", "Cu", "Cu", "Cu", "Cu", "Cu", "Cu", "Cu", "Cu", "Cu", "Cu", "Cu", "Cu", "Cu", "Cu", "Cu", "Cu", "Cu", "Cu", "Cu", "Cu", "Cu", "Cu", "Cu", "Cu", "Cu", "Cu"], "cell": [[7.587539, 0.0, 0.0], [0.0, 7.587539, 0.0], [0.0, 2.402721, 19.598203]], "positions": [[5.689162, 9.384256, 15.154228], [6.953936, 3.927425, 15.785792], [5.688998, 6.055949, 16.307618], [6.953605, 8.139242, 16.921773], [5.689432, 2.653748, 17.542306], [6.953374, 4.78334, 18.118714], [5.688764, 6.877235, 18.709751], [6.954013, 8.975611, 19.31637], [0.630705, 1.108135, 0.302064], [1.895346, 3.205863, 0.910844], [0.630705, 5.299288, 1.505244], [1.893698, 7.431363, 2.073908], [0.630705, 1.946747, 2.698083], [1.89187, 4.025657, 3.315589], [0.630705, 6.163139, 3.839666], [1.893305, 0.702542, 4.460862], [6.95387, 7.33503, 14.483918], [6.955217, 3.108686, 13.495609], [5.689581, 5.169453, 13.958737], [0.630705, 6.937428, 12.376261], [6.953192, 8.985344, 11.877662], [0.630705, 3.625943, 11.427102], [6.954129, 5.660891, 10.689801], [0.630705, 7.752714, 10.045642], [6.954685, 2.344516, 9.612264], [0.630705, 4.435468, 8.959015], [6.957049, 6.475253, 8.227364], [0.630705, 1.102859, 7.778325], [6.960891, 3.150423, 7.272575], [1.877736, 4.917808, 5.676216], [0.630705, 6.994181, 6.14127], [0.630705, 2.741885, 5.151939], [0.630705, 9.383232, 15.155566], [1.895012, 3.927425, 15.785792], [0.630705, 6.055477, 16.308234], [1.895343, 8.139242, 16.921773], [0.630705, 2.654288, 17.543345], [1.895574, 4.78334, 18.118714], [0.630705, 6.877179, 18.710626], [1.894935, 8.975611, 19.31637], [3.160116, 1.105739, 0.302155], [4.424474, 3.202551, 0.904834], [3.159454, 5.300592, 1.500207], [4.424474, 7.42783, 2.074496], [3.158615, 1.943972, 2.697796], [4.424474, 4.020537, 3.298147], [3.151654, 6.163577, 3.832801], [4.424474, 0.710738, 4.459632], [1.895078, 7.33503, 14.483918], [1.893732, 3.108686, 13.495609], [0.630705, 5.170121, 13.957951], [3.159065, 6.936724, 12.376892], [1.895756, 8.985344, 11.877662], [3.158939, 3.625325, 11.43121], [1.894819, 5.660891, 10.689801], [3.159307, 7.750092, 10.044675], [1.894263, 2.344516, 9.612264], [3.157309, 4.429689, 8.9683], [1.891899, 6.475253, 8.227364], [3.157695, 1.105874, 7.782678], [1.888057, 3.150423, 7.272575], [4.424474, 4.92572, 5.706087], [3.148656, 7.003638, 6.143823], [3.151318, 2.735465, 5.156412], [3.159787, 9.384256, 15.154228], [4.424474, 3.92684, 15.785301], [3.15995, 6.055949, 16.307618], [4.424474, 8.139292, 16.919396], [3.159517, 2.653748, 17.542306], [4.424474, 4.782206, 18.116272], [3.160184, 6.877235, 18.709751], [4.424474, 8.976058, 19.312907], [5.688833, 1.105739, 0.302155], [6.953602, 3.205863, 0.910844], [5.689495, 5.300592, 1.500207], [6.95525, 7.431363, 2.073908], [5.690333, 1.943972, 2.697796], [6.957079, 4.025657, 3.315589], [5.697294, 6.163577, 3.832801], [6.955643, 0.702542, 4.460862], [4.424474, 7.335363, 14.482051], [4.424474, 3.109354, 13.494824], [3.159368, 5.169453, 13.958737], [5.689884, 6.936724, 12.376892], [4.424474, 8.984293, 11.879476], [5.690009, 3.625325, 11.43121], [4.424474, 5.660024, 10.690923], [5.689642, 7.750092, 10.044675], [4.424474, 2.343766, 9.616606], [5.691639, 4.429689, 8.9683], [4.424474, 6.47523, 8.230772], [5.691253, 1.105874, 7.782678], [4.424474, 3.140573, 7.279066], [6.971213, 4.917808, 5.676216], [5.700292, 7.003638, 6.143823], [5.697631, 2.735465, 5.156412]]}}, {"cell": "clean Σ5(100) twist boundary", "dft_version": "0.2.0", "k_mesh": [4, 4, 2], "energy_eV": -663116.5369925527, "stress_GPa": [[1.9178, -0.0, -0.0], [-0.0, 1.9178, -0.0], [-0.0, -0.0, 0.3681]], "total_site_moment_bohr_magnetons": 0.0, "start_made_by": "relaxation in the learned potential PET-OMat", "start_angstrom": {"symbols": ["Cu", "Cu", "Cu", "Cu", "Cu", "Cu", "Cu", "Cu", "Cu", "Cu", "Cu", "Cu", "Cu", "Cu", "Cu", "Cu", "Cu", "Cu", "Cu", "Cu", "Cu", "Cu", "Cu", "Cu", "Cu", "Cu", "Cu", "Cu", "Cu", "Cu", "Cu", "Cu", "Cu", "Cu", "Cu", "Cu", "Cu", "Cu", "Cu", "Cu", "Cu", "Cu", "Cu", "Cu", "Cu", "Cu", "Cu", "Cu", "Cu", "Cu", "Cu", "Cu", "Cu", "Cu", "Cu", "Cu", "Cu", "Cu", "Cu", "Cu", "Cu", "Cu", "Cu", "Cu", "Cu", "Cu", "Cu", "Cu", "Cu", "Cu", "Cu", "Cu", "Cu", "Cu", "Cu", "Cu", "Cu", "Cu", "Cu", "Cu", "Cu", "Cu", "Cu", "Cu", "Cu", "Cu", "Cu", "Cu", "Cu", "Cu", "Cu", "Cu", "Cu", "Cu", "Cu", "Cu", "Cu", "Cu", "Cu", "Cu"], "cell": [[7.587539, -2.52918, 0.0], [2.52918, 7.587539, 0.0], [0.0, 0.0, 18.470154]], "positions": [[7.261656, 2.404228, 14.941692], [2.287667, 2.34322, 14.941692], [2.275986, 4.945088, 14.718425], [9.851844, 5.017777, 14.941692], [7.407034, -0.10159, 14.941692], [8.618643, 3.662441, 16.676034], [3.520868, 3.698556, 16.676034], [6.051698, 1.131611, 16.676034], [1.011396, 1.151319, 16.74681], [8.616992, 1.171027, 16.676034], [9.851674, 4.936952, 0.010568], [7.326209, -0.10142, 0.010568], [7.342481, 2.404058, 0.010568], [2.287837, 2.424045, 0.010568], [2.275986, 4.945088, 0.010568], [1.011396, 1.151319, 1.74448], [8.616992, 1.171027, 1.815255], [8.618643, 3.662441, 1.815255], [3.520868, 3.698556, 1.815255], [6.051698, 1.131611, 1.815255], [2.287667, 2.34322, 3.549598], [2.275986, 4.945088, 3.772865], [4.793484, 2.488598, 3.549598], [7.407034, -0.10159, 3.549598], [7.261656, 2.404228, 3.549598], [8.144241, 2.110033, 12.784675], [2.581862, 3.225805, 12.784675], [9.557648, 4.135192, 12.784675], [6.524449, 0.192605, 12.784675], [1.011396, 1.151319, 13.007942], [2.275986, 4.945088, 10.979556], [4.32593, 3.430202, 11.050332], [6.320052, 1.936674, 11.050332], [8.348638, 0.365964, 11.050332], [7.81358, 3.930795, 11.050332], [6.58921, 0.144246, 9.245645], [1.011396, 1.151319, 9.245645], [8.07948, 2.158392, 9.245645], [2.533503, 3.161043, 9.245645], [9.606008, 4.199954, 9.245645], [8.348638, 0.365964, 7.440958], [2.755221, 1.401616, 7.440958], [2.275986, 4.945088, 7.511734], [4.32593, 3.430202, 7.440958], [6.320052, 1.936674, 7.440958], [2.581862, 3.225805, 5.706615], [9.557648, 4.135192, 5.706615], [6.524449, 0.192605, 5.706615], [1.011396, 1.151319, 5.483348], [8.144241, 2.110033, 5.706615], [2.203297, -0.124952, 14.941692], [7.346026, 4.872399, 14.941692], [4.805165, -0.113271, 14.718425], [4.793484, 2.488598, 14.941692], [4.877854, 4.956769, 14.941692], [3.560284, 1.133261, 16.676034], [6.050047, -1.359803, 16.676034], [3.522518, 6.18997, 16.676034], [6.069755, 3.680498, 16.74681], [6.087813, 6.229386, 16.676034], [4.793315, 2.407773, 0.010568], [4.797029, 4.956939, 0.010568], [2.284122, -0.125121, 0.010568], [7.346196, 4.953224, 0.010568], [4.805165, -0.113271, 0.010568], [6.069755, 3.680498, 1.74448], [6.087813, 6.229386, 1.815255], [3.560284, 1.133261, 1.815255], [6.050047, -1.359803, 1.815255], [3.522518, 6.18997, 1.815255], [7.346026, 4.872399, 3.549598], [4.805165, -0.113271, 3.772865], [9.851844, 5.017777, 3.549598], [4.877854, 4.956769, 3.549598], [2.203297, -0.124952, 3.549598], [3.085882, -0.419147, 12.784675], [7.640221, 5.754985, 12.784675], [4.499289, 1.606012, 12.784675], [3.995269, 5.250964, 12.784675], [6.069755, 3.680498, 13.007942], [4.805165, -0.113271, 10.979556], [6.85511, -1.628157, 11.050332], [3.790872, 6.995033, 11.050332], [5.819459, 5.424323, 11.050332], [2.755221, 1.401616, 11.050332], [4.060031, 5.202605, 9.245645], [6.069755, 3.680498, 9.245645], [3.021121, -0.370788, 9.245645], [7.591862, 5.690223, 9.245645], [4.547649, 1.670774, 9.245645], [5.819459, 5.424323, 7.440958], [7.81358, 3.930795, 7.440958], [4.805165, -0.113271, 7.511734], [6.85511, -1.628157, 7.440958], [3.790872, 6.995033, 7.440958], [7.640221, 5.754985, 5.706615], [4.499289, 1.606012, 5.706615], [3.995269, 5.250964, 5.706615], [6.069755, 3.680498, 5.483348], [3.085882, -0.419147, 5.706615]]}, "relaxed_by_dft_angstrom": {"symbols": ["Cu", "Cu", "Cu", "Cu", "Cu", "Cu", "Cu", "Cu", "Cu", "Cu", "Cu", "Cu", "Cu", "Cu", "Cu", "Cu", "Cu", "Cu", "Cu", "Cu", "Cu", "Cu", "Cu", "Cu", "Cu", "Cu", "Cu", "Cu", "Cu", "Cu", "Cu", "Cu", "Cu", "Cu", "Cu", "Cu", "Cu", "Cu", "Cu", "Cu", "Cu", "Cu", "Cu", "Cu", "Cu", "Cu", "Cu", "Cu", "Cu", "Cu", "Cu", "Cu", "Cu", "Cu", "Cu", "Cu", "Cu", "Cu", "Cu", "Cu", "Cu", "Cu", "Cu", "Cu", "Cu", "Cu", "Cu", "Cu", "Cu", "Cu", "Cu", "Cu", "Cu", "Cu", "Cu", "Cu", "Cu", "Cu", "Cu", "Cu", "Cu", "Cu", "Cu", "Cu", "Cu", "Cu", "Cu", "Cu", "Cu", "Cu", "Cu", "Cu", "Cu", "Cu", "Cu", "Cu", "Cu", "Cu", "Cu", "Cu"], "cell": [[7.587539, -2.52918, 0.0], [2.52918, 7.587539, 0.0], [0.0, 0.0, 18.470154]], "positions": [[7.261656, 2.404228, 14.941692], [2.287667, 2.34322, 14.941692], [2.275986, 4.945088, 14.718425], [9.851844, 5.017777, 14.941692], [7.407034, -0.10159, 14.941692], [8.618643, 3.662441, 16.676035], [3.520868, 3.698556, 16.676035], [6.051698, 1.131611, 16.676035], [1.011396, 1.151319, 16.74681], [8.616992, 1.171027, 16.676035], [9.851674, 4.936952, 0.010568], [7.326209, -0.10142, 0.010568], [7.342481, 2.404058, 0.010568], [2.287836, 2.424045, 0.010568], [2.275986, 4.945088, 0.010568], [1.011396, 1.151319, 1.744479], [8.616992, 1.171027, 1.815255], [8.618643, 3.662441, 1.815255], [3.520868, 3.698556, 1.815255], [6.051698, 1.131611, 1.815255], [2.287667, 2.34322, 3.549598], [2.275986, 4.945088, 3.772865], [4.793484, 2.488598, 3.549598], [7.407034, -0.10159, 3.549598], [7.261656, 2.404228, 3.549598], [8.144241, 2.110032, 12.784675], [2.581862, 3.225805, 12.784675], [9.557649, 4.135192, 12.784675], [6.524449, 0.192605, 12.784675], [1.011396, 1.151319, 13.007942], [2.275986, 4.945088, 10.979556], [4.32593, 3.430202, 11.050332], [6.320052, 1.936674, 11.050332], [8.348638, 0.365964, 11.050332], [7.81358, 3.930795, 11.050332], [6.58921, 0.144246, 9.245645], [1.011396, 1.151319, 9.245645], [8.07948, 2.158392, 9.245645], [2.533503, 3.161043, 9.245645], [9.606008, 4.199954, 9.245645], [8.348638, 0.365964, 7.440958], [2.755221, 1.401616, 7.440958], [2.275986, 4.945088, 7.511733], [4.32593, 3.430202, 7.440958], [6.320052, 1.936674, 7.440958], [2.581862, 3.225805, 5.706615], [9.557649, 4.135192, 5.706615], [6.524449, 0.192605, 5.706615], [1.011396, 1.151319, 5.483348], [8.144241, 2.110032, 5.706615], [2.203297, -0.124952, 14.941692], [7.346026, 4.872399, 14.941692], [4.805165, -0.113271, 14.718425], [4.793484, 2.488598, 14.941692], [4.877854, 4.956769, 14.941692], [3.560283, 1.133261, 16.676035], [6.050047, -1.359803, 16.676035], [3.522518, 6.18997, 16.676035], [6.069755, 3.680498, 16.74681], [6.087813, 6.229386, 16.676035], [4.793315, 2.407773, 0.010568], [4.797029, 4.956939, 0.010568], [2.284122, -0.125122, 0.010568], [7.346196, 4.953224, 0.010568], [4.805165, -0.113271, 0.010568], [6.069755, 3.680498, 1.744479], [6.087813, 6.229386, 1.815255], [3.560283, 1.133261, 1.815255], [6.050047, -1.359803, 1.815255], [3.522518, 6.18997, 1.815255], [7.346026, 4.872399, 3.549598], [4.805165, -0.113271, 3.772865], [9.851844, 5.017777, 3.549598], [4.877854, 4.956769, 3.549598], [2.203297, -0.124952, 3.549598], [3.085882, -0.419147, 12.784675], [7.640221, 5.754985, 12.784675], [4.499289, 1.606012, 12.784675], [3.995269, 5.250964, 12.784675], [6.069755, 3.680498, 13.007942], [4.805165, -0.113271, 10.979556], [6.85511, -1.628158, 11.050332], [3.790872, 6.995033, 11.050332], [5.819459, 5.424323, 11.050332], [2.755221, 1.401616, 11.050332], [4.060031, 5.202605, 9.245645], [6.069755, 3.680498, 9.245645], [3.02112, -0.370788, 9.245645], [7.591862, 5.690223, 9.245645], [4.547648, 1.670774, 9.245645], [5.819459, 5.424323, 7.440958], [7.81358, 3.930795, 7.440958], [4.805165, -0.113271, 7.511733], [6.85511, -1.628158, 7.440958], [3.790872, 6.995033, 7.440958], [7.640221, 5.754985, 5.706615], [4.499289, 1.606012, 5.706615], [3.995269, 5.250964, 5.706615], [6.069755, 3.680498, 5.483348], [3.085882, -0.419147, 5.706615]]}}, {"cell": "Σ5(100) twist boundary with one Ga", "site": "in place of one Cu, 0.0 Å from site 2, 12 neighbours at 2.63–2.64 Å and the next at 3.53", "energy_from_the_grain_eV": -0.165, "k_mesh": [4, 4, 2], "energy_eV": -660276.1239650951, "stress_GPa": [[1.5913, 0.0, 0.0], [0.0, 1.5913, -0.0], [0.0, -0.0, -0.049]], "total_site_moment_bohr_magnetons": 0.0, "start_made_by": "relaxation in the learned potential PET-OMat", "start_angstrom": {"symbols": ["Cu", "Cu", "Cu", "Cu", "Cu", "Cu", "Cu", "Cu", "Cu", "Cu", "Cu", "Cu", "Cu", "Cu", "Cu", "Cu", "Cu", "Cu", "Cu", "Cu", "Cu", "Ga", "Cu", "Cu", "Cu", "Cu", "Cu", "Cu", "Cu", "Cu", "Cu", "Cu", "Cu", "Cu", "Cu", "Cu", "Cu", "Cu", "Cu", "Cu", "Cu", "Cu", "Cu", "Cu", "Cu", "Cu", "Cu", "Cu", "Cu", "Cu", "Cu", "Cu", "Cu", "Cu", "Cu", "Cu", "Cu", "Cu", "Cu", "Cu", "Cu", "Cu", "Cu", "Cu", "Cu", "Cu", "Cu", "Cu", "Cu", "Cu", "Cu", "Cu", "Cu", "Cu", "Cu", "Cu", "Cu", "Cu", "Cu", "Cu", "Cu", "Cu", "Cu", "Cu", "Cu", "Cu", "Cu", "Cu", "Cu", "Cu", "Cu", "Cu", "Cu", "Cu", "Cu", "Cu", "Cu", "Cu", "Cu", "Cu"], "cell": [[7.587539, -2.52918, 0.0], [2.52918, 7.587539, 0.0], [0.0, 0.0, 18.470154]], "positions": [[7.261812, 2.407231, 14.943082], [2.288849, 2.346128, 14.943082], [2.276703, 4.948557, 14.721575], [9.852096, 5.021807, 14.943082], [7.409149, -0.098544, 14.942324], [8.619191, 3.66629, 16.674236], [3.521754, 3.701644, 16.674236], [6.052127, 1.134828, 16.673453], [1.012113, 1.154788, 16.745528], [8.617329, 1.174326, 16.674236], [9.853702, 4.942359, 0.005118], [7.325424, -0.097137, 0.0057], [7.34126, 2.408837, 0.005118], [2.287243, 2.425576, 0.005118], [2.276703, 4.948557, 0.002641], [1.012113, 1.154788, 1.740988], [8.607766, 1.168652, 1.804638], [8.613517, 3.675853, 1.804638], [3.527428, 3.692081, 1.804638], [6.048301, 1.135766, 1.8097], [2.285774, 2.324513, 3.557859], [2.276703, 4.948557, 3.782525], [4.791346, 2.482781, 3.551466], [7.398466, -0.095266, 3.551466], [7.240198, 2.410307, 3.557859], [8.145756, 2.113725, 12.789253], [2.582356, 3.230071, 12.789253], [9.558589, 4.137863, 12.789253], [6.524414, 0.198023, 12.789949], [1.012113, 1.154788, 13.012334], [2.276703, 4.948557, 10.986165], [4.326632, 3.433182, 11.058328], [6.320317, 1.940875, 11.058969], [8.348866, 0.369448, 11.058328], [7.814312, 3.934753, 11.058328], [6.588561, 0.147289, 9.25717], [1.012113, 1.154788, 9.257303], [8.078776, 2.161399, 9.257577], [2.534681, 3.163091, 9.257577], [9.606264, 4.204844, 9.257577], [8.346777, 0.367718, 7.458204], [2.757589, 1.403148, 7.454282], [2.276703, 4.948557, 7.530706], [4.328362, 3.431092, 7.458204], [6.318832, 1.938492, 7.454282], [2.576965, 3.21677, 5.730048], [9.56398, 4.151165, 5.730048], [6.524983, 0.196253, 5.715312], [1.012113, 1.154788, 5.496089], [8.132454, 2.119115, 5.730048], [2.202616, -0.121061, 14.942324], [7.346321, 4.874471, 14.942324], [4.805882, -0.109802, 14.720699], [4.794624, 2.493464, 14.942324], [4.879133, 4.960703, 14.943082], [3.561252, 1.136443, 16.673453], [6.050513, -1.356047, 16.673453], [3.523616, 6.193608, 16.674236], [6.070472, 3.683967, 16.745528], [6.088817, 6.233107, 16.673453], [4.793217, 2.409739, 0.0057], [4.799684, 4.959098, 0.005118], [2.286341, -0.122467, 0.0057], [7.347728, 4.958195, 0.0057], [4.805882, -0.109802, 0.004504], [6.070472, 3.683967, 1.740988], [6.092643, 6.232169, 1.8097], [3.560315, 1.132617, 1.8097], [6.05145, -1.352221, 1.8097], [3.533179, 6.199282, 1.804638], [7.349599, 4.885153, 3.551466], [4.805882, -0.109802, 3.777097], [9.855171, 5.043421, 3.557859], [4.900747, 4.957628, 3.557859], [2.213299, -0.124339, 3.551466], [3.08735, -0.417628, 12.789949], [7.642888, 5.759205, 12.789949], [4.498057, 1.60873, 12.789949], [3.995189, 5.25421, 12.789253], [6.070472, 3.683967, 13.012334], [4.805882, -0.109802, 10.988576], [6.85656, -1.624237, 11.058969], [3.792078, 6.998487, 11.058328], [5.820627, 5.427059, 11.058969], [2.755205, 1.404633, 11.058969], [4.062169, 5.206535, 9.257577], [6.070472, 3.683967, 9.257303], [3.023204, -0.366893, 9.25717], [7.592153, 5.695058, 9.25717], [4.548792, 1.672876, 9.25717], [5.822113, 5.429443, 7.454282], [7.812583, 3.936842, 7.458204], [4.805882, -0.109802, 7.52229], [6.854176, -1.622752, 7.454282], [3.794168, 7.000216, 7.458204], [7.641118, 5.758636, 5.715312], [4.499827, 1.609299, 5.715312], [4.008491, 5.248819, 5.730048], [6.070472, 3.683967, 5.496089], [3.086781, -0.415857, 5.715312]]}, "relaxed_by_dft_angstrom": {"symbols": ["Cu", "Cu", "Cu", "Cu", "Cu", "Cu", "Cu", "Cu", "Cu", "Cu", "Cu", "Cu", "Cu", "Cu", "Cu", "Cu", "Cu", "Cu", "Cu", "Cu", "Cu", "Ga", "Cu", "Cu", "Cu", "Cu", "Cu", "Cu", "Cu", "Cu", "Cu", "Cu", "Cu", "Cu", "Cu", "Cu", "Cu", "Cu", "Cu", "Cu", "Cu", "Cu", "Cu", "Cu", "Cu", "Cu", "Cu", "Cu", "Cu", "Cu", "Cu", "Cu", "Cu", "Cu", "Cu", "Cu", "Cu", "Cu", "Cu", "Cu", "Cu", "Cu", "Cu", "Cu", "Cu", "Cu", "Cu", "Cu", "Cu", "Cu", "Cu", "Cu", "Cu", "Cu", "Cu", "Cu", "Cu", "Cu", "Cu", "Cu", "Cu", "Cu", "Cu", "Cu", "Cu", "Cu", "Cu", "Cu", "Cu", "Cu", "Cu", "Cu", "Cu", "Cu", "Cu", "Cu", "Cu", "Cu", "Cu", "Cu"], "cell": [[7.587539, -2.52918, 0.0], [2.52918, 7.587539, 0.0], [0.0, 0.0, 18.470154]], "positions": [[7.262632, 2.407646, 14.943381], [2.288434, 2.346947, 14.943381], [2.276703, 4.948557, 14.72336], [9.85251, 5.020987, 14.943381], [7.408175, -0.09829, 14.943711], [8.618431, 3.666423, 16.675012], [3.522514, 3.701512, 16.675012], [6.050426, 1.137617, 16.674259], [1.012113, 1.154788, 16.748963], [8.617197, 1.173566, 16.675012], [9.852666, 4.941516, 0.007231], [7.323753, -0.094045, 0.006276], [7.342103, 2.407801, 0.007231], [2.288279, 2.426418, 0.007231], [2.276703, 4.948557, 0.003283], [1.012113, 1.154788, 1.738067], [8.607263, 1.167073, 1.804789], [8.611938, 3.676357, 1.804789], [3.529007, 3.691578, 1.804789], [6.047132, 1.138181, 1.811922], [2.285085, 2.32572, 3.557395], [2.276703, 4.948557, 3.763249], [4.791839, 2.484485, 3.552643], [7.40017, -0.095759, 3.552643], [7.241404, 2.410995, 3.557395], [8.145573, 2.114887, 12.788764], [2.581193, 3.229888, 12.788764], [9.559752, 4.138046, 12.788764], [6.525376, 0.197623, 12.790217], [1.012113, 1.154788, 13.010557], [2.276703, 4.948557, 10.981398], [4.326424, 3.434678, 11.058267], [6.31897, 1.939465, 11.058078], [8.350362, 0.369656, 11.058267], [7.81452, 3.933257, 11.058267], [6.591095, 0.146993, 9.256672], [1.012113, 1.154788, 9.256314], [8.076796, 2.159261, 9.257593], [2.53682, 3.161112, 9.257593], [9.604125, 4.206823, 9.257593], [8.349455, 0.368113, 7.457336], [2.75946, 1.404069, 7.453393], [2.276703, 4.948557, 7.535445], [4.327967, 3.43377, 7.457336], [6.319753, 1.93662, 7.453393], [2.579873, 3.220861, 5.726778], [9.561072, 4.147074, 5.726778], [6.525432, 0.192463, 5.71616], [1.012113, 1.154788, 5.498195], [8.136545, 2.116207, 5.726778], [2.20359, -0.121314, 14.943711], [7.346574, 4.875444, 14.943711], [4.805882, -0.109802, 14.723354], [4.79437, 2.49249, 14.943711], [4.878313, 4.960289, 14.943381], [3.558463, 1.134742, 16.674259], [6.053302, -1.354346, 16.674259], [3.523748, 6.194368, 16.675012], [6.070472, 3.683967, 16.748963], [6.090519, 6.230317, 16.674259], [4.790125, 2.408068, 0.006276], [4.798842, 4.960133, 0.007231], [2.288012, -0.12556, 0.006276], [7.35082, 4.959866, 0.006276], [4.805882, -0.109802, 0.005723], [6.070472, 3.683967, 1.738067], [6.093813, 6.229753, 1.811922], [3.557899, 1.131447, 1.811922], [6.053866, -1.351051, 1.811922], [3.533682, 6.200862, 1.804789], [7.349105, 4.88345, 3.552643], [4.805882, -0.109802, 3.77604], [9.85586, 5.042215, 3.557395], [4.89954, 4.95694, 3.557395], [2.211595, -0.123845, 3.552643], [3.086389, -0.417228, 12.790217], [7.642488, 5.758243, 12.790217], [4.498457, 1.609691, 12.790217], [3.995372, 5.253047, 12.788764], [6.070472, 3.683967, 13.010557], [4.805882, -0.109802, 10.985498], [6.85515, -1.62289, 11.058078], [3.790582, 6.998279, 11.058267], [5.821975, 5.428469, 11.058078], [2.756615, 1.403285, 11.058078], [4.064148, 5.208674, 9.257593], [6.070472, 3.683967, 9.256314], [3.02067, -0.366598, 9.256672], [7.591858, 5.692524, 9.256672], [4.549087, 1.67541, 9.256672], [5.821191, 5.431315, 7.453393], [7.812978, 3.934165, 7.457336], [4.805882, -0.109802, 7.526887], [6.852304, -1.623673, 7.453393], [3.79149, 6.999821, 7.457336], [7.637327, 5.758187, 5.71616], [4.503617, 1.609748, 5.71616], [4.004399, 5.251727, 5.726778], [6.070472, 3.683967, 5.498195], [3.086332, -0.412067, 5.71616]]}}, {"cell": "Σ5(100) twist boundary with one Ga", "site": "in place of one Cu, 0.0 Å from site 1, with like sites only 2.35 Å apart, 10 neighbours at 2.36–2.66 Å and the next at 3.22", "energy_from_the_grain_eV": -0.156, "k_mesh": [4, 4, 2], "energy_eV": -660276.1152655258, "stress_GPa": [[1.5729, 0.0015, -0.063], [0.0015, 1.5807, -0.0732], [-0.063, -0.0732, -0.0521]], "total_site_moment_bohr_magnetons": 0.0, "start_made_by": "relaxation in the learned potential PET-OMat", "start_angstrom": {"symbols": ["Cu", "Cu", "Cu", "Cu", "Cu", "Cu", "Cu", "Cu", "Cu", "Cu", "Cu", "Cu", "Cu", "Cu", "Cu", "Cu", "Cu", "Cu", "Cu", "Cu", "Cu", "Cu", "Cu", "Cu", "Cu", "Cu", "Cu", "Cu", "Cu", "Cu", "Cu", "Cu", "Cu", "Cu", "Cu", "Cu", "Cu", "Cu", "Cu", "Cu", "Cu", "Cu", "Cu", "Cu", "Cu", "Cu", "Cu", "Cu", "Cu", "Cu", "Cu", "Cu", "Cu", "Ga", "Cu", "Cu", "Cu", "Cu", "Cu", "Cu", "Cu", "Cu", "Cu", "Cu", "Cu", "Cu", "Cu", "Cu", "Cu", "Cu", "Cu", "Cu", "Cu", "Cu", "Cu", "Cu", "Cu", "Cu", "Cu", "Cu", "Cu", "Cu", "Cu", "Cu", "Cu", "Cu", "Cu", "Cu", "Cu", "Cu", "Cu", "Cu", "Cu", "Cu", "Cu", "Cu", "Cu", "Cu", "Cu", "Cu"], "cell": [[7.587539, -2.52918, 0.0], [2.52918, 7.587539, 0.0], [0.0, 0.0, 18.470154]], "positions": [[7.322491, 2.434696, 14.96629], [2.29118, 2.378178, 14.947548], [2.293498, 4.969296, 14.721962], [9.887505, 5.035791, 14.947131], [7.42735, -0.077914, 14.93504], [8.65918, 3.689315, 16.699174], [3.546784, 3.741743, 16.679012], [6.087001, 1.146089, 16.694697], [1.030587, 1.181376, 16.762459], [8.64243, 1.192717, 16.694612], [9.882455, 4.963545, 0.026788], [7.351344, -0.078066, 0.029318], [7.37076, 2.430401, 0.024011], [2.315034, 2.454942, 0.02459], [2.309261, 4.971761, 0.025209], [1.035615, 1.179713, 1.758197], [8.643839, 1.195431, 1.82438], [8.64918, 3.688, 1.823122], [3.55019, 3.726794, 1.831665], [6.078988, 1.15567, 1.82944], [2.317173, 2.364349, 3.555144], [2.290891, 4.954256, 3.780745], [4.822015, 2.509181, 3.55928], [7.436497, -0.068115, 3.571324], [7.28946, 2.43809, 3.546943], [8.120667, 2.081926, 12.784427], [2.537888, 3.20641, 12.760391], [9.519883, 4.12476, 12.800344], [6.504189, 0.156605, 12.776038], [0.999974, 1.139961, 13.005334], [2.243944, 4.931982, 10.9742], [4.296972, 3.407026, 11.042287], [6.29411, 1.914094, 11.050172], [8.318931, 0.345073, 11.038475], [7.789761, 3.910825, 11.046489], [6.559583, 0.123699, 9.245344], [0.983962, 1.129535, 9.24298], [8.050875, 2.139442, 9.243584], [2.506489, 3.141457, 9.244663], [9.578977, 4.182247, 9.242803], [8.321049, 0.346453, 7.44776], [2.73133, 1.380998, 7.4437], [2.247996, 4.9306, 7.513274], [4.302009, 3.409133, 7.444215], [6.292382, 1.916986, 7.43886], [2.551912, 3.212885, 5.723412], [9.52585, 4.120799, 5.698309], [6.498486, 0.167419, 5.713989], [1.004614, 1.142923, 5.490077], [8.11919, 2.08288, 5.708415], [2.227949, -0.074008, 14.959294], [7.398809, 4.890681, 14.947689], [4.816664, -0.134116, 14.720072], [4.820485, 2.517956, 14.920947], [4.930323, 5.037188, 14.915401], [3.579087, 1.161536, 16.700683], [6.081078, -1.339619, 16.687371], [3.558918, 6.221471, 16.685824], [6.10568, 3.719945, 16.757783], [6.120156, 6.25948, 16.69376], [4.822575, 2.438329, 0.028201], [4.826355, 4.985504, 0.022546], [2.30969, -0.096406, 0.026735], [7.377324, 4.979713, 0.026889], [4.833864, -0.087728, 0.025601], [6.094355, 3.709674, 1.755812], [6.114558, 6.253896, 1.825241], [3.588352, 1.160467, 1.821906], [6.078358, -1.333511, 1.831809], [3.55103, 6.214062, 1.829739], [7.375082, 4.892793, 3.555205], [4.819332, -0.102776, 3.778565], [9.879709, 5.038252, 3.56008], [4.907255, 4.990217, 3.571339], [2.230756, -0.091495, 3.548695], [3.047881, -0.460059, 12.791884], [7.602124, 5.739952, 12.770597], [4.460884, 1.578375, 12.782567], [3.95803, 5.22115, 12.771131], [6.072331, 3.675411, 12.990385], [4.773412, -0.132183, 10.978913], [6.828774, -1.651573, 11.046911], [3.758058, 6.9743, 11.051259], [5.78874, 5.402789, 11.039989], [2.72532, 1.373289, 11.045519], [4.0306, 5.183779, 9.243768], [6.04392, 3.658419, 9.244912], [2.991434, -0.391959, 9.245079], [7.565704, 5.671714, 9.244626], [4.520859, 1.65046, 9.246204], [5.792777, 5.404658, 7.448205], [7.789143, 3.909918, 7.442558], [4.776606, -0.127565, 7.514219], [6.830403, -1.648476, 7.441366], [3.763413, 6.976783, 7.436959], [7.609072, 5.741748, 5.722701], [4.467767, 1.592635, 5.698634], [3.970962, 5.225487, 5.71515], [6.062334, 3.670768, 5.490418], [3.061812, -0.445125, 5.709148]]}, "relaxed_by_dft_angstrom": {"symbols": ["Cu", "Cu", "Cu", "Cu", "Cu", "Cu", "Cu", "Cu", "Cu", "Cu", "Cu", "Cu", "Cu", "Cu", "Cu", "Cu", "Cu", "Cu", "Cu", "Cu", "Cu", "Cu", "Cu", "Cu", "Cu", "Cu", "Cu", "Cu", "Cu", "Cu", "Cu", "Cu", "Cu", "Cu", "Cu", "Cu", "Cu", "Cu", "Cu", "Cu", "Cu", "Cu", "Cu", "Cu", "Cu", "Cu", "Cu", "Cu", "Cu", "Cu", "Cu", "Cu", "Cu", "Ga", "Cu", "Cu", "Cu", "Cu", "Cu", "Cu", "Cu", "Cu", "Cu", "Cu", "Cu", "Cu", "Cu", "Cu", "Cu", "Cu", "Cu", "Cu", "Cu", "Cu", "Cu", "Cu", "Cu", "Cu", "Cu", "Cu", "Cu", "Cu", "Cu", "Cu", "Cu", "Cu", "Cu", "Cu", "Cu", "Cu", "Cu", "Cu", "Cu", "Cu", "Cu", "Cu", "Cu", "Cu", "Cu", "Cu"], "cell": [[7.587539, -2.52918, 0.0], [2.52918, 7.587539, 0.0], [0.0, 0.0, 18.470154]], "positions": [[7.322491, 2.434696, 14.96629], [2.29118, 2.378178, 14.947548], [2.293498, 4.969296, 14.721962], [9.887505, 5.035791, 14.947131], [7.42735, -0.077914, 14.93504], [8.65918, 3.689315, 16.699174], [3.546784, 3.741743, 16.679012], [6.087001, 1.146089, 16.694697], [1.030587, 1.181376, 16.762459], [8.64243, 1.192717, 16.694612], [9.882455, 4.963545, 0.026788], [7.351344, -0.078066, 0.029318], [7.37076, 2.430401, 0.024011], [2.315034, 2.454942, 0.02459], [2.309261, 4.971761, 0.025209], [1.035615, 1.179713, 1.758197], [8.643839, 1.195431, 1.82438], [8.64918, 3.688, 1.823122], [3.55019, 3.726794, 1.831665], [6.078988, 1.15567, 1.82944], [2.317173, 2.364349, 3.555144], [2.290891, 4.954256, 3.780745], [4.822015, 2.509181, 3.55928], [7.436497, -0.068115, 3.571324], [7.28946, 2.43809, 3.546943], [8.120667, 2.081926, 12.784427], [2.537888, 3.20641, 12.760391], [9.519883, 4.12476, 12.800344], [6.504189, 0.156605, 12.776038], [0.999974, 1.139961, 13.005334], [2.243944, 4.931982, 10.9742], [4.296972, 3.407026, 11.042287], [6.29411, 1.914094, 11.050172], [8.318931, 0.345073, 11.038475], [7.789761, 3.910825, 11.046489], [6.559583, 0.123699, 9.245344], [0.983962, 1.129535, 9.24298], [8.050875, 2.139442, 9.243584], [2.506489, 3.141457, 9.244663], [9.578977, 4.182247, 9.242803], [8.321049, 0.346453, 7.44776], [2.73133, 1.380998, 7.4437], [2.247996, 4.9306, 7.513274], [4.302009, 3.409133, 7.444215], [6.292382, 1.916986, 7.43886], [2.551912, 3.212885, 5.723412], [9.52585, 4.120799, 5.698309], [6.498486, 0.167419, 5.713989], [1.004614, 1.142923, 5.490077], [8.11919, 2.08288, 5.708415], [2.227949, -0.074008, 14.959294], [7.398809, 4.890681, 14.947689], [4.816664, -0.134116, 14.720072], [4.820485, 2.517956, 14.920947], [4.930323, 5.037188, 14.915401], [3.579087, 1.161536, 16.700683], [6.081078, -1.339619, 16.687371], [3.558918, 6.221471, 16.685824], [6.10568, 3.719945, 16.757783], [6.120156, 6.25948, 16.69376], [4.822575, 2.438329, 0.028201], [4.826355, 4.985504, 0.022546], [2.30969, -0.096406, 0.026735], [7.377324, 4.979713, 0.026889], [4.833864, -0.087728, 0.025601], [6.094355, 3.709674, 1.755812], [6.114558, 6.253896, 1.825241], [3.588352, 1.160467, 1.821906], [6.078358, -1.333511, 1.831809], [3.55103, 6.214062, 1.829739], [7.375082, 4.892793, 3.555205], [4.819332, -0.102776, 3.778565], [9.879709, 5.038252, 3.56008], [4.907255, 4.990217, 3.571339], [2.230756, -0.091495, 3.548695], [3.047881, -0.460059, 12.791884], [7.602124, 5.739952, 12.770597], [4.460884, 1.578375, 12.782567], [3.95803, 5.22115, 12.771131], [6.072331, 3.675411, 12.990385], [4.773412, -0.132183, 10.978913], [6.828774, -1.651573, 11.046911], [3.758058, 6.9743, 11.051259], [5.78874, 5.402789, 11.039989], [2.72532, 1.373289, 11.045519], [4.0306, 5.183779, 9.243768], [6.04392, 3.658419, 9.244912], [2.991434, -0.391959, 9.245079], [7.565704, 5.671714, 9.244626], [4.520859, 1.65046, 9.246204], [5.792777, 5.404658, 7.448205], [7.789143, 3.909918, 7.442558], [4.776606, -0.127565, 7.514219], [6.830403, -1.648476, 7.441366], [3.763413, 6.976783, 7.436959], [7.609072, 5.741748, 5.722701], [4.467767, 1.592635, 5.698634], [3.970962, 5.225487, 5.71515], [6.062334, 3.670768, 5.490418], [3.061812, -0.445125, 5.709148]]}}, {"cell": "Σ5(100) twist boundary with one Ga", "site": "in place of one Cu, 0.0 Å from site 3, with like sites only 2.49 Å apart, 12 neighbours at 2.48–2.65 Å and the next at 3.52", "energy_from_the_grain_eV": -0.071, "k_mesh": [4, 4, 2], "energy_eV": -660276.0289168563, "stress_GPa": [[1.6097, -0.0061, 0.0287], [-0.0061, 1.6213, -0.0009], [0.0287, -0.0009, -0.1065]], "total_site_moment_bohr_magnetons": 0.0, "start_made_by": "relaxation in the learned potential PET-OMat", "start_angstrom": {"symbols": ["Cu", "Cu", "Cu", "Cu", "Cu", "Cu", "Cu", "Cu", "Cu", "Cu", "Cu", "Cu", "Cu", "Cu", "Cu", "Cu", "Cu", "Cu", "Cu", "Cu", "Cu", "Cu", "Cu", "Cu", "Cu", "Cu", "Cu", "Cu", "Cu", "Cu", "Cu", "Cu", "Cu", "Cu", "Cu", "Cu", "Cu", "Cu", "Cu", "Cu", "Cu", "Cu", "Cu", "Cu", "Cu", "Cu", "Cu", "Cu", "Cu", "Cu", "Cu", "Cu", "Cu", "Cu", "Cu", "Ga", "Cu", "Cu", "Cu", "Cu", "Cu", "Cu", "Cu", "Cu", "Cu", "Cu", "Cu", "Cu", "Cu", "Cu", "Cu", "Cu", "Cu", "Cu", "Cu", "Cu", "Cu", "Cu", "Cu", "Cu", "Cu", "Cu", "Cu", "Cu", "Cu", "Cu", "Cu", "Cu", "Cu", "Cu", "Cu", "Cu", "Cu", "Cu", "Cu", "Cu", "Cu", "Cu", "Cu", "Cu"], "cell": [[7.587539, -2.52918, 0.0], [2.52918, 7.587539, 0.0], [0.0, 0.0, 18.470154]], "positions": [[7.270565, 2.41091, 14.939445], [2.276548, 2.357417, 14.931121], [2.278272, 4.953852, 14.716232], [9.830006, 5.02891, 14.934319], [7.405153, -0.092926, 14.938922], [8.614022, 3.670748, 16.682655], [3.522222, 3.719633, 16.679087], [6.070714, 1.136063, 16.681494], [0.989608, 1.158698, 16.750965], [8.614448, 1.185181, 16.682875], [9.844314, 4.94347, 0.025283], [7.324469, -0.095777, 0.025525], [7.343963, 2.410682, 0.025473], [2.279073, 2.438451, 0.031837], [2.27331, 4.954616, 0.023586], [1.005949, 1.158027, 1.759196], [8.616027, 1.180089, 1.831697], [8.616486, 3.669062, 1.829773], [3.519941, 3.706345, 1.828703], [6.052952, 1.136268, 1.830409], [2.284935, 2.350059, 3.559646], [2.275393, 4.950642, 3.784681], [4.791802, 2.49576, 3.562035], [7.406366, -0.095165, 3.561174], [7.259632, 2.410694, 3.562937], [8.149489, 2.110394, 12.782274], [2.588435, 3.229698, 12.777914], [9.565505, 4.134733, 12.779871], [6.528716, 0.193396, 12.778716], [1.011577, 1.157173, 13.002799], [2.281202, 4.946898, 10.977094], [4.33143, 3.432479, 11.047561], [6.325898, 1.93826, 11.047891], [8.352992, 0.367914, 11.049191], [7.819428, 3.931343, 11.04925], [6.593742, 0.146002, 9.247343], [1.015284, 1.152681, 9.247865], [8.084133, 2.159565, 9.247301], [2.537745, 3.162209, 9.247674], [9.61009, 4.201575, 9.247344], [8.353077, 0.367012, 7.446232], [2.759124, 1.402731, 7.446008], [2.279812, 4.946451, 7.517354], [4.329778, 3.431652, 7.446405], [6.323389, 1.938374, 7.445774], [2.586081, 3.227493, 5.714612], [9.560678, 4.136332, 5.715091], [6.526635, 0.193843, 5.716023], [1.013995, 1.154727, 5.491897], [8.147615, 2.109808, 5.714448], [2.172109, -0.134356, 14.920593], [7.336886, 4.872073, 14.938875], [4.817448, -0.126676, 14.69822], [4.806527, 2.506263, 14.92477], [4.87453, 4.960953, 14.939165], [3.56164, 1.130493, 16.662628], [6.046704, -1.362765, 16.68373], [3.506925, 6.195741, 16.680817], [6.076345, 3.686807, 16.753647], [6.078137, 6.216193, 16.680573], [4.800669, 2.419513, 0.0331], [4.793177, 4.96078, 0.022759], [2.269415, -0.126518, 0.031908], [7.342566, 4.956418, 0.025576], [4.808257, -0.115141, 0.02921], [6.06978, 3.686908, 1.760592], [6.083288, 6.233298, 1.828694], [3.5596, 1.137687, 1.836466], [6.045657, -1.354595, 1.831299], [3.517552, 6.19609, 1.831513], [7.343484, 4.878144, 3.561406], [4.804779, -0.108938, 3.784988], [9.848333, 5.025091, 3.562818], [4.87608, 4.962502, 3.560469], [2.200074, -0.119207, 3.561909], [3.091554, -0.418764, 12.778186], [7.647383, 5.752564, 12.781686], [4.50442, 1.606759, 12.775172], [4.001837, 5.25195, 12.78081], [6.075611, 3.681965, 13.000751], [4.809745, -0.113497, 10.977192], [6.859603, -1.627305, 11.047765], [3.795777, 6.996686, 11.049685], [5.825534, 5.424955, 11.047634], [2.758605, 1.403188, 11.048627], [4.064838, 5.204631, 9.247285], [6.07476, 3.681707, 9.247026], [3.024811, -0.369139, 9.248038], [7.596459, 5.691145, 9.246775], [4.551846, 1.672402, 9.248691], [5.823312, 5.425844, 7.446415], [7.817098, 3.931577, 7.445505], [4.808132, -0.111316, 7.517572], [6.859029, -1.626481, 7.446001], [3.794527, 6.997159, 7.445609], [7.643904, 5.75721, 5.715578], [4.502465, 1.607291, 5.714402], [3.997599, 5.252243, 5.715882], [6.072163, 3.684205, 5.493266], [3.088845, -0.418658, 5.713641]]}, "relaxed_by_dft_angstrom": {"symbols": ["Cu", "Cu", "Cu", "Cu", "Cu", "Cu", "Cu", "Cu", "Cu", "Cu", "Cu", "Cu", "Cu", "Cu", "Cu", "Cu", "Cu", "Cu", "Cu", "Cu", "Cu", "Cu", "Cu", "Cu", "Cu", "Cu", "Cu", "Cu", "Cu", "Cu", "Cu", "Cu", "Cu", "Cu", "Cu", "Cu", "Cu", "Cu", "Cu", "Cu", "Cu", "Cu", "Cu", "Cu", "Cu", "Cu", "Cu", "Cu", "Cu", "Cu", "Cu", "Cu", "Cu", "Cu", "Cu", "Ga", "Cu", "Cu", "Cu", "Cu", "Cu", "Cu", "Cu", "Cu", "Cu", "Cu", "Cu", "Cu", "Cu", "Cu", "Cu", "Cu", "Cu", "Cu", "Cu", "Cu", "Cu", "Cu", "Cu", "Cu", "Cu", "Cu", "Cu", "Cu", "Cu", "Cu", "Cu", "Cu", "Cu", "Cu", "Cu", "Cu", "Cu", "Cu", "Cu", "Cu", "Cu", "Cu", "Cu", "Cu"], "cell": [[7.587539, -2.52918, 0.0], [2.52918, 7.587539, 0.0], [0.0, 0.0, 18.470154]], "positions": [[7.270565, 2.41091, 14.939445], [2.276548, 2.357417, 14.931121], [2.278272, 4.953852, 14.716232], [9.830006, 5.02891, 14.934319], [7.405153, -0.092926, 14.938922], [8.614022, 3.670748, 16.682655], [3.522222, 3.719633, 16.679087], [6.070714, 1.136063, 16.681494], [0.989608, 1.158698, 16.750965], [8.614448, 1.185181, 16.682875], [9.844314, 4.94347, 0.025283], [7.324469, -0.095777, 0.025525], [7.343963, 2.410682, 0.025473], [2.279073, 2.438451, 0.031837], [2.27331, 4.954616, 0.023586], [1.005949, 1.158027, 1.759196], [8.616027, 1.180089, 1.831697], [8.616486, 3.669062, 1.829773], [3.519941, 3.706345, 1.828703], [6.052952, 1.136268, 1.830409], [2.284935, 2.350059, 3.559646], [2.275393, 4.950642, 3.784681], [4.791802, 2.49576, 3.562035], [7.406366, -0.095165, 3.561174], [7.259632, 2.410694, 3.562937], [8.149489, 2.110394, 12.782274], [2.588435, 3.229698, 12.777914], [9.565505, 4.134733, 12.779871], [6.528716, 0.193396, 12.778716], [1.011577, 1.157173, 13.002799], [2.281202, 4.946898, 10.977094], [4.33143, 3.432479, 11.047561], [6.325898, 1.93826, 11.047891], [8.352992, 0.367914, 11.049191], [7.819428, 3.931343, 11.04925], [6.593742, 0.146002, 9.247343], [1.015284, 1.152681, 9.247865], [8.084133, 2.159565, 9.247301], [2.537745, 3.162209, 9.247674], [9.61009, 4.201575, 9.247344], [8.353077, 0.367012, 7.446232], [2.759124, 1.402731, 7.446008], [2.279812, 4.946451, 7.517354], [4.329778, 3.431652, 7.446405], [6.323389, 1.938374, 7.445774], [2.586081, 3.227493, 5.714612], [9.560678, 4.136332, 5.715091], [6.526635, 0.193843, 5.716023], [1.013995, 1.154727, 5.491897], [8.147615, 2.109808, 5.714448], [2.172109, -0.134356, 14.920593], [7.336886, 4.872073, 14.938875], [4.817448, -0.126676, 14.69822], [4.806527, 2.506263, 14.92477], [4.87453, 4.960953, 14.939165], [3.56164, 1.130493, 16.662628], [6.046704, -1.362765, 16.68373], [3.506925, 6.195741, 16.680817], [6.076345, 3.686807, 16.753647], [6.078137, 6.216193, 16.680573], [4.800669, 2.419513, 0.0331], [4.793177, 4.96078, 0.022759], [2.269415, -0.126518, 0.031908], [7.342566, 4.956418, 0.025576], [4.808257, -0.115141, 0.02921], [6.06978, 3.686908, 1.760592], [6.083288, 6.233298, 1.828694], [3.5596, 1.137687, 1.836466], [6.045657, -1.354595, 1.831299], [3.517552, 6.19609, 1.831513], [7.343484, 4.878144, 3.561406], [4.804779, -0.108938, 3.784988], [9.848333, 5.025091, 3.562818], [4.87608, 4.962502, 3.560469], [2.200074, -0.119207, 3.561909], [3.091554, -0.418764, 12.778186], [7.647383, 5.752564, 12.781686], [4.50442, 1.606759, 12.775172], [4.001837, 5.25195, 12.78081], [6.075611, 3.681965, 13.000751], [4.809745, -0.113497, 10.977192], [6.859603, -1.627305, 11.047765], [3.795777, 6.996686, 11.049685], [5.825534, 5.424955, 11.047634], [2.758605, 1.403188, 11.048627], [4.064838, 5.204631, 9.247285], [6.07476, 3.681707, 9.247026], [3.024811, -0.369139, 9.248038], [7.596459, 5.691145, 9.246775], [4.551846, 1.672402, 9.248691], [5.823312, 5.425844, 7.446415], [7.817098, 3.931577, 7.445505], [4.808132, -0.111316, 7.517572], [6.859029, -1.626481, 7.446001], [3.794527, 6.997159, 7.445609], [7.643904, 5.75721, 5.715578], [4.502465, 1.607291, 5.714402], [3.997599, 5.252243, 5.715882], [6.072163, 3.684205, 5.493266], [3.088845, -0.418658, 5.713641]]}}], "run_times": ["r²SCAN equation of state in the DFT code (1 atoms): 16 s on 16 vCPUs (Intel Xeon).", "vibrations with the learned potential PET-OMat (108 atoms): 66 s on 16 vCPUs (Intel Xeon).", "search for sites, and vibrations, with the learned potential PET-OMat, 4 runs (88 to 108 atoms): 107 to 156 s each on 16 vCPUs (AMD EPYC, Intel Xeon).", "r²SCAN relaxation, 15 runs (88 to 108 atoms): 35 to 726 s each on 16 vCPUs (AMD EPYC, Intel Xeon).", "search for the boundary's structure with the learned potential PET-OMat, 3 runs (88 to 100 atoms): 44 to 54 s each on 16 vCPUs (Intel Xeon)."]}